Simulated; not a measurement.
{"material": "Be on ZnS(110)", "family": "semiconductors under one contact", "design": {"semiconductor": "ZnS", "face": "(110)", "contact": "Be"}, "name": "Be on ZnS(110)", "semiconductor": "ZnS", "semiconductor_face": "(110)", "contact": "Be", "contact_structure": "hcp", "contact_space_group": "P6_3/mmc", "spin": "none, so any magnetic order is left out", "terminating_element": null, "segregated_element": null, "method": "Periodic cells of alternating semiconductor and contact, each with two interfaces and its own orientation of the contact, which takes the strain. The learned potential PET-MAD chose each cell's endings and arrangement. Our DFT code then relaxed all but the semiconductor's middle in r²SCAN (PAW, 480 eV). A barrier joins r²SCAN's Fermi level to the bulk's HSE06 band edges through the electrostatic potential in that middle, with spin–orbit coupling in the valence edge. It and the interface energy are means of the cell's two interfaces. The interface energy is against the bulk semiconductor and the strained contact, whose strain energy is the learned potential's, at the chemical potentials given, which are in the middle of any range that is left free, and against the pure element for any added atoms. That with no reservoir has each cell at the potentials that favour it least, of those that the two crystals allow. A relaxation has settled once its forces are under 0.12 eV/Å and the next step promises under 0.03 eV, or once they are under 0.35 eV/Å and two steps have gained under 0.03 eV.", "check_against_measurements": {"summary": "The calculated electron barriers were compared with 84 published values, for cleanly laid metals and a few silicides on 16 semiconductors, and their difference between two semiconductors under one contact was 0.42 eV off (root mean square), or 0.38 eV without two partly finished cases. Diamond, SiC, GaN and ZnO were then set aside, as their barriers had been 0.6 to 1.2 eV off in separate checks of changing the contact, and on the other eleven it was 0.30 eV off, against 0.58 eV for predicting none, with barriers that were 0.16 eV too low on average, and nearly 0.4 eV on ZnS, ZnTe and CdTe. The difference between two contacts on one III–V crystal was worse than predicting none, and so was that between two nitrides or other such compounds on Si or Ge. On Ge, counting a later comparison, six of the seven contacts that were calculated under 0.35 eV measure 0.49 to 0.60. The ordered alloys, InAs, GaSb, AlSb, AlP, BP, BAs, BeTe, CdSe, the polar faces of CdS, compound contacts on any of these but Si and Ge, hole barriers, interface energies and the effect of changing the face are unchecked.", "properties": {"electron barrier": {"bar": "missed, with an error in a change of 0.42 eV, against a bar of 0.40 and 1.50 for predicting no change, once two partly finished cases are counted", "least_change_taken_as_resolved": "0.45 eV"}}, "failed": {"a barrier's change between two contacts on one III–V crystal": "an error in a change of 0.22 eV, against a bar of 0.40 and 0.17 for predicting no change", "a barrier's change between two nitrides or other such compounds on Si or Ge": "an error in a change of 0.36 eV, against a bar of 0.40 and 0.26 for predicting no change"}}, "notes": ["every interface is clean and at 0 K; the search lets the outer 3 to 4 Å of each crystal mix, which for a reactive metal can take up most or all of the contact, as that may be only 11 Å thick", "the search is short and can miss the lowest arrangement, and the barriers have no image lowering or band bending", "the k-mesh is shifted to leave out the zone's centre, so states at a band's very edge aren't sampled; a negative barrier means that the Fermi level lies in the band, and its size is rough", "VASP supplied the band edges' small steps from the k-mesh to the true extrema, and the spin–orbit shift"], "caution": "Some of these results are doubtful; see the notes after them.", "electron_barrier_eV": 1.03, "hole_barrier_eV": 2.32, "hse06_band_gap_eV": 3.36, "interface_energy_J_per_m2": 1.43, "interface_energy_with_no_reservoir_J_per_m2": 2.07, "values_are": "means over the cells", "cells_without_a_result": 0, "barrier_standard_error_eV": 0.11, "barrier_standard_error_is": "from the difference between a cell's two interfaces", "chemical_potentials_against_the_elements_eV": {"Zn": -0.98, "S": -0.98, "Be": 0.0}, "cells": [{"contact_face": "(10-10)", "contact_strains_percent": [2.7, -0.9], "area_angstrom2": 82.1, "formula": "Be142S51Zn45", "electron_barrier_eV": 1.18, "hole_barrier_eV": 2.18, "interface_energy_J_per_m2": 1.52, "k_mesh": [4, 4, 1], "largest_force_eV_per_angstrom": 0.045, "relaxation_settled": true, "thickest_mixed_layer_angstrom": 0.5, "contact_atoms": 142, "contact_atoms_over_3.6_angstrom_from_the_semiconductors": 101, "structure_from_the_learned_potential": {"lattice_angstrom": [[-7.62, 0.0, 0.0], [-3.81, -10.776, 0.0], [-4.52, -2.172, 37.691]], "species": ["Be", "Be", "Be", "Be", "Be", "Be", "Be", "Be", "Be", "Be", "Be", "Be", "Be", "Be", "Be", "Be", "Be", "Be", "Be", "Be", "Be", "Be", "Be", "Be", "Be", "Be", "Be", "Be", "Be", "Be", "Be", "Be", "Be", "Be", "Be", "Be", "Be", "S", "S", "Be", "Be", "Be", "S", "S", "S", "S", "S", "S", "Zn", "Zn", "Zn", "Zn", "Zn", "Zn", "Zn", "Zn", "S", "S", "S", "S", "S", "S", "S", "S", "Zn", "Zn", "Zn", "Zn", "S", "S", "S", "S", "Zn", "Zn", "Zn", "Zn", "S", "S", "S", "S", "Zn", "Zn", "Zn", "Zn", "S", "S", "S", "S", "Zn", "Zn", "Zn", "Zn", "S", "S", "S", "S", "Zn", "Zn", "Zn", "Zn", "S", "S", "S", "S", "Zn", "Zn", "Zn", "Zn", "S", "S", "S", "S", "Zn", "Zn", "Zn", "Zn", "S", "S", "S", "Zn", "S", "Zn", "Zn", "Zn", "Zn", "Zn", "S", "Zn", "S", "S", "S", "Zn", "S", "Be", "Zn", "S", "Be", "Be", "S", "Be", "Be", "Be", "Be", "Be", "Be", "Be", "Be", "Be", "Be", "Be", "Be", "Be", "Be", "Be", "Be", "Be", "Be", "Be", "Be", "Be", "Be", "Be", "Be", "Be", "Be", "Be", "Be", "Be", "Be", "Be", "Be", "Be", "Be", "Be", "Be", "Be", "Be", "Be", "Be", "Be", "Be", "Be", "Be", "Be", "Be", "Be", "Be", "Be", "Be", "Be", "Be", "Be", "Be", "Be", "Be", "Be", "Be", "Be", "Be", "Be", "Be", "Be", "Be", "Be", "Be", "Be", "Be", "Be", "Be", "Be", "Be", "Be", "Be", "Be", "Be", "Be", "Be", "Be", "Be", "Be", "Be", "Be", "Be", "Be", "Be", "Be", "Be", "Be", "Be", "Be", "Be", "Be", "Be", "Be", "Be", "Be", "Be", "Be"], "cartesian_positions_angstrom": [[-2.16, -1.476, -15.325], [-1.431, -3.652, -15.29], [-5.588, -2.585, -15.276], [-6.317, -0.379, -15.228], [-6.693, -10.094, -15.224], [-4.797, -4.737, -15.231], [-7.465, -7.976, -15.158], [-4.026, -6.898, -15.156], [-3.28, -9.036, -15.153], [-8.223, -5.809, -15.138], [-3.52, -3.081, -14.701], [-6.116, -6.34, -14.66], [-0.792, 0.085, -14.642], [-6.928, -4.228, -14.631], [-7.679, -2.071, -14.624], [-9.549, -7.418, -14.523], [-4.226, -0.945, -14.576], [-2.718, -5.295, -14.562], [-5.385, -8.457, -14.515], [-8.796, -9.51, -14.429], [-1.837, -2.541, -13.44], [-5.959, -1.523, -13.386], [-2.473, -0.457, -13.376], [-8.754, -4.579, -13.323], [-5.257, -3.675, -13.26], [-4.536, -5.796, -13.214], [-10.503, -10.118, -13.212], [-6.997, -9.14, -13.186], [-3.574, -8.024, -13.088], [-3.159, -4.113, -12.848], [-6.824, -5.432, -12.801], [-4.966, -9.694, -12.768], [-0.414, -0.986, -12.724], [-7.329, -3.102, -12.704], [-3.789, -2.084, -12.671], [-4.559, -0.006, -12.561], [-9.065, -8.6, -11.952], [-7.566, -6.941, -11.483], [-4.136, -6.84, -11.459], [-1.618, -3.298, -11.362], [-5.797, -8.082, -11.31], [-5.794, -2.738, -11.046], [-7.761, -1.886, -10.894], [-4.358, -1.28, -10.903], [-9.524, -9.227, -9.758], [-5.694, -9.359, -9.616], [-1.963, -4.192, -9.555], [-5.753, -4.122, -9.511], [-7.651, -5.53, -9.561], [-3.87, -5.467, -9.545], [-7.548, 0.139, -9.48], [-7.645, -10.541, -9.261], [-1.889, -2.685, -7.682], [-9.543, -8.05, -7.698], [-5.714, -2.694, -7.621], [-5.708, -8.094, -7.618], [-7.6, -1.298, -7.63], [-3.831, -6.74, -7.618], [-7.616, -6.763, -7.612], [-3.801, -1.328, -7.558], [-9.527, -9.403, -5.775], [-5.71, -9.433, -5.722], [-5.718, -4.039, -5.724], [-1.898, -4.023, -5.757], [-7.623, -5.387, -5.707], [-3.805, -5.378, -5.704], [-3.816, 0.02, -5.664], [0.011, 0.008, -5.691], [-7.62, -6.735, -3.81], [-3.81, -6.735, -3.81], [-3.81, -1.347, -3.81], [-7.62, -1.347, -3.81], [-5.715, -2.694, -3.81], [-1.905, -2.694, -3.81], [-5.715, -8.082, -3.81], [-9.525, -8.082, -3.81], [-5.715, -4.041, -1.905], [-1.905, -4.041, -1.905], [-5.715, -9.429, -1.905], [-9.525, -9.429, -1.905], [-3.81, 0.0, -1.905], [0.0, 0.0, -1.905], [-3.81, -5.388, -1.905], [-7.62, -5.388, -1.905], [-3.81, -1.347, 0.0], [-7.62, -1.347, 0.0], [-3.81, -6.735, 0.0], [-7.62, -6.735, 0.0], [-5.715, -8.082, 0.0], [-9.525, -8.082, 0.0], [-1.905, -2.694, 0.0], [-5.715, -2.694, 0.0], [-5.715, -9.429, 1.905], [-9.525, -9.429, 1.905], [-1.905, -4.041, 1.905], [-5.715, -4.041, 1.905], [-3.81, -5.388, 1.905], [-7.62, -5.388, 1.905], [0.0, 0.0, 1.905], [-3.81, 0.0, 1.905], [-3.81, -6.735, 3.81], [-7.62, -6.735, 3.81], [-7.62, -1.347, 3.81], [-3.81, -1.347, 3.81], [-1.905, -2.694, 3.81], [-5.715, -2.694, 3.81], [-9.525, -8.082, 3.81], [-5.715, -8.082, 3.81], [-1.92, -4.058, 5.697], [-5.704, -4.05, 5.73], [-9.505, -9.413, 5.727], [-5.731, -9.43, 5.743], [0.009, 0.042, 5.654], [-3.82, -0.03, 5.764], [-7.614, -5.38, 5.697], [-3.816, -5.421, 5.725], [-7.608, -1.34, 7.509], [-7.586, -6.716, 7.626], [-3.81, -6.794, 7.657], [-1.932, -2.615, 7.514], [-3.843, -1.329, 7.75], [-5.706, -2.692, 7.61], [-9.468, -8.086, 7.638], [-5.751, -8.115, 7.666], [-11.405, -10.633, 9.28], [-3.78, -5.313, 9.408], [-1.87, -4.036, 9.353], [-7.6, -5.38, 9.509], [-9.467, -9.449, 9.524], [-5.776, -9.568, 9.553], [-5.668, -4.015, 9.59], [-3.942, -0.341, 9.984], [-7.297, -1.526, 10.917], [-5.484, -2.712, 11.243], [-1.629, -2.783, 11.237], [-8.291, -6.709, 11.334], [-8.975, -8.674, 11.368], [-6.401, -9.684, 11.48], [-3.917, -6.458, 11.558], [-3.607, -1.505, 12.359], [-2.114, -5.8, 12.597], [-7.803, -0.444, 12.657], [-8.14, -10.218, 12.645], [-7.089, -2.558, 12.77], [-5.516, -6.961, 12.76], [-4.733, -9.128, 12.82], [-6.363, -4.59, 12.835], [-2.923, -3.583, 12.857], [-4.274, -5.183, 13.241], [-7.617, -6.354, 13.263], [-10.216, -9.636, 13.285], [-3.334, -7.577, 13.296], [-6.791, -8.627, 13.333], [-4.986, -3.062, 13.344], [-8.425, -4.112, 13.357], [-5.682, -0.96, 13.381], [-2.237, 0.047, 13.371], [-1.592, -2.014, 13.446], [-5.918, -5.805, 14.59], [-2.487, -4.756, 14.605], [-3.98, -0.434, 14.614], [-9.338, -6.912, 14.613], [-8.552, -9.05, 14.621], [-7.43, -1.494, 14.638], [-5.097, -8.008, 14.656], [-3.275, -2.54, 14.702], [-4.338, -10.156, 14.701], [-6.699, -3.616, 14.748], [-3.813, -6.365, 15.196], [-7.24, -7.45, 15.204], [-8.012, -5.282, 15.225], [-4.589, -4.187, 15.25], [-6.441, -9.606, 15.281], [-10.62, -8.543, 15.273], [-9.864, -10.654, 15.31], [-1.189, -3.125, 15.298], [-5.34, -2.01, 15.326], [-1.903, -0.965, 15.346], [-4.734, -9.05, 16.625], [-8.937, -7.978, 16.576], [-5.525, -6.901, 16.558], [-7.798, -0.424, 16.62], [-8.177, -10.122, 16.623], [-2.872, -3.663, 16.627], [-7.047, -2.57, 16.617], [-3.618, -1.495, 16.622], [-9.718, -5.813, 16.555], [-6.287, -4.751, 16.603], [-6.08, -10.66, 17.26], [-10.272, -9.583, 17.262], [-6.85, -8.505, 17.229], [-1.528, -2.046, 17.25], [-5.704, -0.956, 17.273], [-4.194, -5.292, 17.197], [-8.376, -4.205, 17.22], [-4.956, -3.12, 17.23], [-3.422, -7.432, 17.206], [-7.62, -6.363, 17.202], [-4.374, -10.124, 18.576], [-8.557, -9.045, 18.563], [-5.132, -7.977, 18.546], [-7.425, -1.499, 18.566], [-3.992, -0.419, 18.578], [-2.475, -4.755, 18.522], [-6.666, -3.66, 18.55], [-3.236, -2.576, 18.562], [-9.326, -6.905, 18.536], [-5.901, -5.831, 18.524], [-1.9, -0.961, 19.214], [-9.895, -10.654, 19.224], [-6.466, -9.582, 19.22], [-8.763, -3.129, 19.179], [-5.326, -2.045, 19.188], [-3.805, -6.365, 19.175], [-7.997, -5.285, 19.155], [-4.566, -4.209, 19.164], [-10.663, -8.51, 19.204], [-7.23, -7.44, 19.193], [-7.804, -0.424, 20.534], [-8.165, -10.13, 20.564], [-4.749, -9.062, 20.562], [-7.043, -2.574, 20.49], [-3.611, -1.507, 20.515], [-9.71, -5.814, 20.477], [-6.293, -4.747, 20.481], [-2.859, -3.658, 20.487], [-8.946, -7.99, 20.525], [-5.517, -6.911, 20.507], [-1.517, -2.043, 21.143], [-5.693, -0.968, 21.135], [-6.077, -10.681, 21.206], [-8.389, -4.194, 21.107], [-4.945, -3.13, 21.116], [-3.42, -7.427, 21.133], [-7.633, -6.368, 21.096], [-4.191, -5.284, 21.102], [-10.269, -9.612, 21.184], [-6.848, -8.503, 21.193]]}, "structure_relaxed_in_r2scan": {"lattice_angstrom": [[-7.62, 0.0, 0.0], [-3.81, -10.776, 0.0], [-4.524, -2.171, 37.694]], "species": ["Be", "Be", "Be", "Be", "Be", "Be", "Be", "Be", "Be", "Be", "Be", "Be", "Be", "Be", "Be", "Be", "Be", "Be", "Be", "Be", "Be", "Be", "Be", "Be", "Be", "Be", "Be", "Be", "Be", "Be", "Be", "Be", "Be", "Be", "Be", "Be", "Be", "S", "S", "Be", "Be", "Be", "S", "S", "S", "S", "S", "S", "Zn", "Zn", "Zn", "Zn", "Zn", "Zn", "Zn", "Zn", "S", "S", "S", "S", "S", "S", "S", "S", "Zn", "Zn", "Zn", "Zn", "S", "S", "S", "S", "Zn", "Zn", "Zn", "Zn", "S", "S", "S", "S", "Zn", "Zn", "Zn", "Zn", "S", "S", "S", "S", "Zn", "Zn", "Zn", "Zn", "S", "S", "S", "S", "Zn", "Zn", "Zn", "Zn", "S", "S", "S", "S", "Zn", "Zn", "Zn", "Zn", "S", "S", "S", "S", "Zn", "Zn", "Zn", "Zn", "S", "S", "S", "Zn", "S", "Zn", "Zn", "Zn", "Zn", "Zn", "S", "Zn", "S", "S", "S", "Zn", "S", "Be", "Zn", "S", "Be", "Be", "S", "Be", "Be", "Be", "Be", "Be", "Be", "Be", "Be", "Be", "Be", "Be", "Be", "Be", "Be", "Be", "Be", "Be", "Be", "Be", "Be", "Be", "Be", "Be", "Be", "Be", "Be", "Be", "Be", "Be", "Be", "Be", "Be", "Be", "Be", "Be", "Be", "Be", "Be", "Be", "Be", "Be", "Be", "Be", "Be", "Be", "Be", "Be", "Be", "Be", "Be", "Be", "Be", "Be", "Be", "Be", "Be", "Be", "Be", "Be", "Be", "Be", "Be", "Be", "Be", "Be", "Be", "Be", "Be", "Be", "Be", "Be", "Be", "Be", "Be", "Be", "Be", "Be", "Be", "Be", "Be", "Be", "Be", "Be", "Be", "Be", "Be", "Be", "Be", "Be", "Be", "Be", "Be", "Be", "Be", "Be", "Be", "Be", "Be", "Be"], "cartesian_positions_angstrom": [[-2.14, -1.474, -15.361], [-1.433, -3.652, -15.292], [-5.568, -2.569, -15.294], [-6.313, -0.395, -15.284], [-6.646, -10.103, -15.26], [-4.762, -4.722, -15.24], [-7.456, -7.986, -15.149], [-4.025, -6.884, -15.177], [-3.302, -9.042, -15.199], [-8.207, -5.793, -15.143], [-3.518, -3.037, -14.71], [-6.098, -6.312, -14.706], [-0.771, 0.073, -14.693], [-6.892, -4.231, -14.632], [-7.666, -2.06, -14.642], [-9.559, -7.442, -14.6], [-4.204, -0.922, -14.606], [-2.698, -5.33, -14.553], [-5.366, -8.424, -14.553], [-8.769, -9.546, -14.499], [-1.821, -2.504, -13.451], [-5.939, -1.496, -13.449], [-2.432, -0.478, -13.434], [-8.716, -4.536, -13.337], [-5.23, -3.642, -13.26], [-4.527, -5.769, -13.221], [-10.478, -10.125, -13.29], [-6.935, -9.219, -13.283], [-3.499, -7.991, -13.153], [-3.131, -4.086, -12.897], [-6.784, -5.392, -12.808], [-4.92, -9.691, -12.84], [-0.394, -0.958, -12.725], [-7.292, -3.071, -12.713], [-3.762, -2.046, -12.69], [-4.551, 0.033, -12.582], [-8.908, -8.372, -12.635], [-7.581, -6.909, -11.565], [-4.158, -6.88, -11.49], [-1.567, -3.264, -11.375], [-5.841, -8.099, -11.358], [-5.767, -2.698, -11.071], [-7.744, -1.872, -10.892], [-4.331, -1.253, -10.917], [-9.586, -9.267, -9.579], [-5.745, -9.362, -9.614], [-1.996, -4.192, -9.594], [-5.766, -4.13, -9.539], [-7.682, -5.544, -9.582], [-3.892, -5.517, -9.586], [-7.581, 0.163, -9.356], [-7.715, -10.527, -9.218], [-1.927, -2.72, -7.683], [-9.583, -8.088, -7.631], [-5.733, -2.717, -7.638], [-5.735, -8.076, -7.634], [-7.646, -1.357, -7.59], [-3.854, -6.728, -7.605], [-7.652, -6.759, -7.61], [-3.821, -1.362, -7.542], [-9.541, -9.427, -5.707], [-5.725, -9.427, -5.726], [-5.735, -4.04, -5.713], [-1.916, -4.04, -5.74], [-7.635, -5.39, -5.719], [-3.828, -5.376, -5.709], [-3.823, 0.013, -5.673], [-0.01, 0.001, -5.693], [-7.62, -6.735, -3.81], [-3.81, -6.735, -3.81], [-3.81, -1.347, -3.81], [-7.62, -1.347, -3.81], [-5.715, -2.694, -3.81], [-1.905, -2.694, -3.81], [-5.715, -8.082, -3.81], [-9.525, -8.082, -3.81], [-5.715, -4.041, -1.905], [-1.905, -4.041, -1.905], [-5.715, -9.429, -1.905], [-9.525, -9.429, -1.905], [-3.81, 0.0, -1.905], [0.0, 0.0, -1.905], [-3.81, -5.388, -1.905], [-7.62, -5.388, -1.905], [-3.81, -1.347, 0.0], [-7.62, -1.347, 0.0], [-3.81, -6.735, 0.0], [-7.62, -6.735, 0.0], [-5.715, -8.082, 0.0], [-9.525, -8.082, 0.0], [-1.905, -2.694, 0.0], [-5.715, -2.694, 0.0], [-5.715, -9.429, 1.905], [-9.525, -9.429, 1.905], [-1.905, -4.041, 1.905], [-5.715, -4.041, 1.905], [-3.81, -5.388, 1.905], [-7.62, -5.388, 1.905], [0.0, 0.0, 1.905], [-3.81, 0.0, 1.905], [-3.81, -6.735, 3.81], [-7.62, -6.735, 3.81], [-7.62, -1.347, 3.81], [-3.81, -1.347, 3.81], [-1.905, -2.694, 3.81], [-5.715, -2.694, 3.81], [-9.525, -8.082, 3.81], [-5.715, -8.082, 3.81], [-1.929, -4.062, 5.692], [-5.716, -4.051, 5.728], [-9.517, -9.407, 5.724], [-5.739, -9.427, 5.742], [0.001, 0.046, 5.664], [-3.832, -0.036, 5.787], [-7.624, -5.379, 5.705], [-3.828, -5.422, 5.736], [-7.632, -1.342, 7.51], [-7.601, -6.721, 7.626], [-3.837, -6.791, 7.667], [-1.971, -2.597, 7.51], [-3.865, -1.318, 7.745], [-5.711, -2.683, 7.62], [-9.488, -8.084, 7.656], [-5.774, -8.136, 7.698], [-11.47, -10.609, 9.273], [-3.811, -5.284, 9.408], [-1.886, -4.032, 9.341], [-7.611, -5.364, 9.506], [-9.516, -9.463, 9.518], [-5.874, -9.598, 9.569], [-5.687, -3.986, 9.626], [-4.052, -0.402, 10.181], [-7.306, -1.501, 10.917], [-5.422, -2.533, 11.218], [-1.634, -2.792, 11.239], [-8.359, -6.725, 11.284], [-8.998, -8.723, 11.385], [-6.464, -9.456, 11.501], [-3.94, -6.449, 11.572], [-3.62, -1.524, 12.39], [-2.104, -5.801, 12.578], [-7.768, -0.438, 12.677], [-8.107, -10.198, 12.662], [-7.07, -2.552, 12.774], [-5.511, -6.986, 12.781], [-4.711, -9.114, 12.838], [-6.359, -4.623, 12.882], [-2.908, -3.588, 12.887], [-4.263, -5.186, 13.252], [-7.601, -6.386, 13.218], [-10.198, -9.63, 13.282], [-3.314, -7.573, 13.292], [-6.737, -8.607, 13.392], [-4.99, -3.058, 13.322], [-8.401, -4.124, 13.347], [-5.667, -0.96, 13.404], [-2.234, 0.063, 13.334], [-1.577, -1.993, 13.431], [-5.882, -5.835, 14.617], [-2.46, -4.791, 14.6], [-3.979, -0.404, 14.623], [-9.321, -6.91, 14.607], [-8.553, -9.043, 14.624], [-7.417, -1.48, 14.646], [-5.066, -8.009, 14.698], [-3.274, -2.517, 14.686], [-4.331, -10.15, 14.693], [-6.685, -3.599, 14.746], [-3.79, -6.358, 15.201], [-7.222, -7.459, 15.196], [-7.99, -5.277, 15.193], [-4.564, -4.193, 15.226], [-6.431, -9.6, 15.269], [-10.619, -8.542, 15.278], [-9.858, -10.658, 15.305], [-1.178, -3.117, 15.26], [-5.334, -1.987, 15.312], [-1.9, -0.957, 15.326], [-4.724, -9.049, 16.617], [-8.932, -7.974, 16.565], [-5.509, -6.905, 16.569], [-7.789, -0.417, 16.606], [-8.172, -10.12, 16.607], [-2.857, -3.666, 16.6], [-7.045, -2.564, 16.605], [-3.61, -1.489, 16.621], [-9.702, -5.828, 16.549], [-6.275, -4.756, 16.599], [-6.076, -10.652, 17.237], [-10.264, -9.576, 17.247], [-6.839, -8.506, 17.224], [-1.524, -2.036, 17.232], [-5.694, -0.954, 17.262], [-4.185, -5.29, 17.193], [-8.366, -4.211, 17.193], [-4.945, -3.118, 17.193], [-3.404, -7.443, 17.212], [-7.614, -6.364, 17.186], [-4.366, -10.12, 18.555], [-8.554, -9.041, 18.552], [-5.12, -7.978, 18.534], [-7.418, -1.5, 18.55], [-3.987, -0.41, 18.558], [-2.464, -4.748, 18.51], [-6.662, -3.66, 18.526], [-3.226, -2.585, 18.537], [-9.312, -6.904, 18.504], [-5.896, -5.832, 18.51], [-1.892, -0.96, 19.195], [-9.891, -10.657, 19.193], [-6.455, -9.577, 19.208], [-8.754, -3.123, 19.144], [-5.322, -2.036, 19.151], [-3.79, -6.368, 19.163], [-7.989, -5.279, 19.14], [-4.561, -4.215, 19.139], [-10.651, -8.504, 19.199], [-7.222, -7.441, 19.184], [-7.791, -0.424, 20.506], [-8.164, -10.126, 20.53], [-4.743, -9.053, 20.552], [-7.028, -2.586, 20.456], [-3.609, -1.511, 20.495], [-9.693, -5.818, 20.467], [-6.293, -4.74, 20.465], [-2.851, -3.653, 20.444], [-8.942, -7.976, 20.51], [-5.511, -6.902, 20.492], [-1.504, -2.033, 21.121], [-5.69, -0.965, 21.09], [-6.077, -10.684, 21.169], [-8.378, -4.196, 21.076], [-4.938, -3.135, 21.065], [-3.409, -7.413, 21.122], [-7.623, -6.36, 21.082], [-4.181, -5.288, 21.089], [-10.265, -9.607, 21.142], [-6.839, -8.494, 21.173]]}}, {"contact_face": "(0001)", "contact_strains_percent": [5.8, -2.9], "area_angstrom2": 82.1, "formula": "Be160S54Zn46", "electron_barrier_eV": 0.97, "hole_barrier_eV": 2.39, "interface_energy_J_per_m2": 1.29, "rough_electron_barriers_at_the_semiconductors_upper_and_lower_faces_from_the_field_in_its_middle_eV": [0.82, 1.11], "k_mesh": [4, 2, 1], "largest_force_eV_per_angstrom": 0.096, "relaxation_settled": true, "thickest_mixed_layer_angstrom": 1.8, "contact_atoms": 160, "contact_atoms_over_3.6_angstrom_from_the_semiconductors": 112, "structure_from_the_learned_potential": {"lattice_angstrom": [[3.81, 5.388, 0.0], [-11.43, 5.388, 0.0], [-3.878, -1.226, 40.71]], "species": ["Be", "Be", "Be", "Be", "Be", "Be", "Be", "Be", "Be", "Be", "Be", "Be", "Be", "Be", "Be", "Be", "Be", "Be", "Be", "Be", "Be", "Be", "Be", "Be", "Be", "Be", "Be", "Be", "Be", "Be", "Be", "Be", "Zn", "S", "S", "Be", "S", "S", "Be", "S", "Be", "S", "S", "S", "Zn", "Zn", "Zn", "S", "Zn", "Zn", "Zn", "Zn", "S", "S", "Zn", "S", "S", "S", "S", "S", "S", "Zn", "Zn", "Zn", "Zn", "S", "S", "S", "S", "Zn", "Zn", "Zn", "Zn", "S", "S", "S", "S", "Zn", "Zn", "Zn", "Zn", "S", "S", "S", "S", "Zn", "Zn", "Zn", "Zn", "S", "S", "S", "S", "Zn", "Zn", "Zn", "Zn", "S", "S", "S", "S", "Zn", "Zn", "Zn", "Zn", "S", "S", "S", "S", "Zn", "Zn", "Zn", "Zn", "S", "S", "S", "S", "Zn", "Zn", "Zn", "Zn", "Zn", "Zn", "S", "S", "Zn", "Zn", "S", "S", "S", "S", "Be", "Be", "Be", "S", "Zn", "S", "Be", "Be", "Be", "Be", "S", "Be", "Be", "Be", "Be", "Be", "Be", "Be", "Be", "Be", "Be", "Be", "Be", "Be", "Be", "Be", "Be", "Be", "Be", "Be", "Be", "Be", "Be", "Be", "Be", "Be", "Be", "Be", "Be", "Be", "Be", "Be", "Be", "Be", "Be", "Be", "Be", "Be", "Be", "Be", "Be", "Be", "Be", "Be", "Be", "Be", "Be", "Be", "Be", "Be", "Be", "Be", "Be", "Be", "Be", "Be", "Be", "Be", "Be", "Be", "Be", "Be", "Be", "Be", "Be", "Be", "Be", "Be", "Be", "Be", "Be", "Be", "Be", "Be", "Be", "Be", "Be", "Be", "Be", "Be", "Be", "Be", "Be", "Be", "Be", "Be", "Be", "Be", "Be", "Be", "Be", "Be", "Be", "Be", "Be", "Be", "Be", "Be", "Be", "Be", "Be", "Be", "Be", "Be", "Be", "Be", "Be", "Be", "Be", "Be", "Be", "Be", "Be", "Be", "Be", "Be", "Be", "Be", "Be"], "cartesian_positions_angstrom": [[-5.829, 7.075, -15.267], [-2.371, 4.688, -15.046], [-8.089, 7.341, -15.14], [-3.674, 2.868, -15.029], [0.984, 2.242, -15.058], [-7.048, 5.254, -15.033], [-0.225, 0.444, -15.008], [-9.288, 5.538, -15.005], [-0.087, 4.339, -14.972], [-6.784, 9.145, -15.008], [-3.43, 6.764, -14.936], [-5.993, 3.228, -14.96], [-4.68, 4.988, -14.998], [2.26, 4.059, -14.98], [-4.455, 8.776, -14.987], [-1.395, 2.549, -14.902], [1.224, 6.108, -14.99], [-1.11, 6.436, -14.714], [-6.904, 7.797, -13.478], [-9.185, 8.06, -13.432], [-4.926, 6.65, -13.472], [-3.017, 5.655, -13.155], [-8.262, 6.207, -13.217], [-4.678, 3.433, -13.195], [-1.209, 1.112, -13.169], [-10.407, 6.342, -13.206], [-3.146, 1.75, -13.248], [-5.564, 9.695, -13.191], [-0.011, 2.884, -13.175], [1.183, 4.852, -13.14], [-7.006, 2.697, -13.024], [-7.876, 9.866, -13.05], [-1.465, 7.108, -11.857], [-6.447, 6.289, -12.18], [-3.335, 4.217, -11.662], [-1.733, 2.718, -11.483], [-4.466, 9.033, -11.51], [0.179, 3.954, -11.35], [-9.618, 7.953, -11.185], [-7.843, 9.113, -11.048], [-6.111, 7.878, -10.882], [-1.878, 6.741, -9.585], [-1.878, 1.531, -9.684], [-9.593, 6.664, -9.57], [-7.735, 5.221, -9.64], [0.072, 5.525, -9.464], [-7.725, 10.804, -9.465], [-5.796, 6.622, -9.274], [-3.803, 5.405, -9.603], [-1.89, 8.099, -7.655], [-1.877, 2.753, -7.674], [-9.516, 8.043, -7.64], [0.055, 4.077, -7.654], [-7.653, 3.988, -7.653], [-5.751, 8.07, -7.477], [-3.801, 4.062, -7.684], [-7.652, 9.435, -7.574], [-5.723, 6.686, -5.646], [-1.898, 6.743, -5.75], [-9.528, 6.724, -5.728], [-1.903, 1.391, -5.765], [-7.633, 5.357, -5.732], [-3.796, 5.375, -5.726], [-0.021, 0.017, -5.685], [0.016, 5.402, -5.707], [-7.62, 4.041, -3.81], [-3.81, 4.041, -3.81], [-7.62, 9.429, -3.81], [0.0, 4.041, -3.81], [-5.715, 8.082, -3.81], [-5.715, 2.694, -3.81], [-9.525, 8.082, -3.81], [-1.905, 2.694, -3.81], [-5.715, 6.735, -1.905], [-1.905, 6.735, -1.905], [-9.525, 6.735, -1.905], [-1.905, 1.347, -1.905], [-7.62, 5.388, -1.905], [-3.81, 5.388, -1.905], [0.0, 0.0, -1.905], [0.0, 5.388, -1.905], [-7.62, 4.041, 0.0], [-3.81, 4.041, 0.0], [-7.62, 9.429, 0.0], [0.0, 4.041, 0.0], [-5.715, 8.082, 0.0], [-5.715, 2.694, 0.0], [-9.525, 8.082, 0.0], [-1.905, 2.694, 0.0], [-5.715, 6.735, 1.905], [-1.905, 6.735, 1.905], [-9.525, 6.735, 1.905], [-1.905, 1.347, 1.905], [-7.62, 5.388, 1.905], [-3.81, 5.388, 1.905], [0.0, 0.0, 1.905], [0.0, 5.388, 1.905], [-7.62, 4.041, 3.81], [-3.81, 4.041, 3.81], [-7.62, 9.429, 3.81], [0.0, 4.041, 3.81], [-5.715, 8.082, 3.81], [-5.715, 2.694, 3.81], [1.905, 2.694, 3.81], [-1.905, 2.694, 3.81], [-5.722, 6.74, 5.729], [-1.908, 6.728, 5.733], [-9.518, 6.751, 5.755], [-1.904, 1.34, 5.712], [-7.619, 5.386, 5.697], [-3.817, 5.387, 5.696], [0.009, 0.005, 5.709], [-0.003, 5.385, 5.703], [-7.614, 4.024, 7.6], [-3.83, 4.035, 7.608], [-0.003, 4.041, 7.629], [-7.609, 9.47, 7.674], [-5.726, 8.099, 7.609], [-1.912, 2.715, 7.579], [-9.514, 8.103, 7.654], [-1.906, 8.037, 7.656], [-7.639, 5.368, 9.486], [-3.873, 5.454, 9.446], [-1.876, 1.312, 9.46], [-5.788, 6.766, 9.541], [0.002, 5.352, 9.543], [-7.546, 10.82, 9.578], [-9.468, 6.79, 9.626], [-1.923, 6.689, 9.607], [-3.921, 9.13, 11.168], [-4.148, 3.884, 11.144], [-2.056, 8.065, 11.188], [-5.647, 7.88, 11.27], [-9.304, 8.038, 11.308], [0.539, 3.976, 11.373], [-2.288, 2.362, 11.404], [-7.497, 9.221, 11.469], [-0.677, 3.495, 13.006], [-3.684, 5.729, 13.217], [0.806, 5.198, 13.086], [-7.162, 4.152, 13.132], [-9.542, 7.046, 13.156], [-4.983, 3.888, 13.138], [-5.941, 6.09, 13.193], [-4.59, 7.642, 13.258], [-8.078, 10.252, 13.255], [-2.365, 7.439, 13.364], [-0.19, 7.147, 13.32], [-6.577, 8.412, 13.291], [-2.749, 3.674, 13.255], [-1.526, 5.499, 13.281], [-1.764, 1.546, 13.371], [0.711, 2.559, 14.722], [-8.334, 7.686, 14.732], [-9.711, 5.753, 14.744], [-4.787, 9.133, 14.869], [-7.248, 5.486, 14.899], [-4.95, 5.259, 14.964], [-0.316, 4.617, 14.944], [-3.914, 3.117, 14.994], [1.936, 4.414, 14.986], [-6.249, 3.415, 15.013], [-2.647, 4.922, 15.052], [-6.034, 7.3, 15.02], [-3.649, 6.993, 15.065], [-0.619, 0.771, 15.029], [-1.578, 2.822, 15.038], [-7.193, 9.465, 15.032], [0.898, 6.45, 15.093], [-1.382, 6.719, 15.111], [-4.806, 7.799, 16.765], [-7.354, 4.202, 16.748], [-5.868, 9.892, 16.708], [-8.219, 10.21, 16.781], [0.89, 5.107, 16.789], [-6.076, 5.991, 16.77], [-8.406, 6.306, 16.642], [-10.731, 6.612, 16.674], [-1.641, 1.519, 16.827], [-0.16, 7.208, 16.837], [-2.466, 7.497, 16.835], [-7.145, 8.099, 16.756], [-9.46, 8.391, 16.672], [-0.35, 3.298, 16.763], [-2.677, 3.588, 16.803], [-5.011, 3.91, 16.778], [-1.401, 5.387, 16.811], [-3.731, 5.691, 16.799], [-3.72, 7.027, 18.571], [-6.268, 3.445, 18.559], [-4.781, 9.122, 18.529], [-7.106, 9.422, 18.539], [1.996, 4.33, 18.536], [-4.992, 5.235, 18.561], [-7.329, 5.538, 18.521], [-9.646, 5.833, 18.479], [-0.541, 0.743, 18.541], [0.935, 6.426, 18.58], [-1.395, 6.727, 18.6], [-6.049, 7.33, 18.551], [-8.378, 7.625, 18.492], [0.731, 2.535, 18.505], [-1.603, 2.84, 18.582], [-3.937, 3.14, 18.576], [-0.333, 4.628, 18.569], [-2.661, 4.929, 18.58], [-4.805, 7.796, 20.331], [-7.35, 4.206, 20.321], [-5.862, 9.889, 20.298], [-8.19, 10.186, 20.314], [0.911, 5.097, 20.335], [-6.076, 5.998, 20.341], [-8.402, 6.297, 20.29], [-10.731, 6.595, 20.287], [-1.633, 1.504, 20.338], [-0.154, 7.197, 20.354], [-2.481, 7.498, 20.356], [-7.132, 8.091, 20.314], [-9.457, 8.387, 20.302], [-0.357, 3.297, 20.332], [-2.694, 3.602, 20.353], [-5.023, 3.907, 20.344], [-1.418, 5.394, 20.352], [-3.748, 5.699, 20.352], [-3.722, 7.025, 22.127], [-6.262, 3.434, 22.122], [-4.772, 9.12, 22.096], [-7.105, 9.415, 22.089], [1.997, 4.326, 22.095], [-4.99, 5.23, 22.152], [-7.317, 5.532, 22.108], [-9.646, 5.831, 22.053], [-0.546, 0.735, 22.078], [0.927, 6.423, 22.115], [-1.397, 6.72, 22.146], [-6.044, 7.326, 22.116], [-8.368, 7.62, 22.084], [0.727, 2.538, 22.096], [-1.609, 2.836, 22.128], [-3.943, 3.132, 22.132], [-0.334, 4.624, 22.119], [-2.666, 4.925, 22.131], [-4.812, 7.81, 23.903], [-7.346, 4.216, 23.88], [-5.868, 9.872, 23.843], [-8.183, 10.182, 23.854], [0.922, 5.072, 23.886], [-6.055, 5.995, 23.956], [-8.391, 6.296, 23.85], [-10.75, 6.607, 23.811], [-1.643, 1.498, 23.868], [-0.165, 7.181, 23.923], [-2.484, 7.498, 23.95], [-7.135, 8.085, 23.895], [-9.422, 8.363, 23.896], [-0.36, 3.296, 23.918], [-2.707, 3.59, 23.926], [-5.017, 3.914, 23.935], [-1.414, 5.377, 23.908], [-3.75, 5.692, 23.924]]}, "structure_relaxed_in_r2scan": {"lattice_angstrom": [[3.81, 5.388, 0.0], [-11.43, 5.388, 0.0], [-3.889, -1.232, 40.716]], "species": ["Be", "Be", "Be", "Be", "Be", "Be", "Be", "Be", "Be", "Be", "Be", "Be", "Be", "Be", "Be", "Be", "Be", "Be", "Be", "Be", "Be", "Be", "Be", "Be", "Be", "Be", "Be", "Be", "Be", "Be", "Be", "Be", "Zn", "S", "S", "Be", "S", "S", "Be", "S", "Be", "S", "S", "S", "Zn", "Zn", "Zn", "S", "Zn", "Zn", "Zn", "Zn", "S", "S", "Zn", "S", "S", "S", "S", "S", "S", "Zn", "Zn", "Zn", "Zn", "S", "S", "S", "S", "Zn", "Zn", "Zn", "Zn", "S", "S", "S", "S", "Zn", "Zn", "Zn", "Zn", "S", "S", "S", "S", "Zn", "Zn", "Zn", "Zn", "S", "S", "S", "S", "Zn", "Zn", "Zn", "Zn", "S", "S", "S", "S", "Zn", "Zn", "Zn", "Zn", "S", "S", "S", "S", "Zn", "Zn", "Zn", "Zn", "S", "S", "S", "S", "Zn", "Zn", "Zn", "Zn", "Zn", "Zn", "S", "S", "Zn", "Zn", "S", "S", "S", "S", "Be", "Be", "Be", "S", "Zn", "S", "Be", "Be", "Be", "Be", "S", "Be", "Be", "Be", "Be", "Be", "Be", "Be", "Be", "Be", "Be", "Be", "Be", "Be", "Be", "Be", "Be", "Be", "Be", "Be", "Be", "Be", "Be", "Be", "Be", "Be", "Be", "Be", "Be", "Be", "Be", "Be", "Be", "Be", "Be", "Be", "Be", "Be", "Be", "Be", "Be", "Be", "Be", "Be", "Be", "Be", "Be", "Be", "Be", "Be", "Be", "Be", "Be", "Be", "Be", "Be", "Be", "Be", "Be", "Be", "Be", "Be", "Be", "Be", "Be", "Be", "Be", "Be", "Be", "Be", "Be", "Be", "Be", "Be", "Be", "Be", "Be", "Be", "Be", "Be", "Be", "Be", "Be", "Be", "Be", "Be", "Be", "Be", "Be", "Be", "Be", "Be", "Be", "Be", "Be", "Be", "Be", "Be", "Be", "Be", "Be", "Be", "Be", "Be", "Be", "Be", "Be", "Be", "Be", "Be", "Be", "Be", "Be", "Be", "Be", "Be", "Be", "Be", "Be"], "cartesian_positions_angstrom": [[-5.813, 7.065, -15.268], [-2.389, 4.72, -15.056], [-8.066, 7.342, -15.129], [-3.691, 2.902, -15.032], [0.97, 2.264, -15.054], [-7.016, 5.261, -15.054], [-0.222, 0.466, -15.004], [-9.262, 5.539, -14.996], [-0.096, 4.374, -14.956], [-6.75, 9.156, -14.986], [-3.428, 6.783, -14.956], [-5.997, 3.24, -14.975], [-4.685, 5.007, -15.015], [2.241, 4.077, -14.958], [-4.465, 8.791, -14.981], [-1.408, 2.58, -14.901], [1.231, 6.127, -15.011], [-1.123, 6.478, -14.782], [-6.909, 7.829, -13.468], [-9.166, 8.065, -13.435], [-4.916, 6.657, -13.459], [-3.003, 5.668, -13.181], [-8.234, 6.216, -13.254], [-4.703, 3.392, -13.203], [-1.196, 1.126, -13.183], [-10.395, 6.363, -13.202], [-3.128, 1.766, -13.272], [-5.59, 9.753, -13.16], [0.027, 2.889, -13.205], [1.21, 4.864, -13.146], [-7.0, 2.702, -13.024], [-7.876, 9.892, -13.047], [-1.488, 7.164, -11.78], [-6.447, 6.3, -12.196], [-3.305, 4.225, -11.681], [-1.7, 2.701, -11.533], [-4.506, 9.015, -11.501], [0.169, 3.952, -11.337], [-9.656, 7.933, -11.217], [-7.875, 9.072, -11.054], [-6.134, 7.851, -10.863], [-1.864, 6.728, -9.521], [-1.877, 1.53, -9.684], [-9.608, 6.644, -9.573], [-7.752, 5.192, -9.665], [0.089, 5.495, -9.488], [-7.742, 10.78, -9.489], [-5.803, 6.583, -9.258], [-3.794, 5.387, -9.624], [-1.888, 8.104, -7.633], [-1.872, 2.744, -7.687], [-9.516, 8.023, -7.66], [0.06, 4.066, -7.644], [-7.659, 3.981, -7.638], [-5.75, 8.051, -7.487], [-3.795, 4.055, -7.668], [-7.649, 9.418, -7.572], [-5.724, 6.681, -5.634], [-1.894, 6.738, -5.726], [-9.531, 6.722, -5.718], [-1.899, 1.389, -5.754], [-7.639, 5.357, -5.744], [-3.792, 5.375, -5.739], [-0.022, 0.011, -5.701], [0.022, 5.398, -5.722], [-7.62, 4.041, -3.81], [-3.81, 4.041, -3.81], [-7.62, 9.429, -3.81], [0.0, 4.041, -3.81], [-5.715, 8.082, -3.81], [-5.715, 2.694, -3.81], [-9.525, 8.082, -3.81], [-1.905, 2.694, -3.81], [-5.715, 6.735, -1.905], [-1.905, 6.735, -1.905], [-9.525, 6.735, -1.905], [-1.905, 1.347, -1.905], [-7.62, 5.388, -1.905], [-3.81, 5.388, -1.905], [0.0, 0.0, -1.905], [0.0, 5.388, -1.905], [-7.62, 4.041, 0.0], [-3.81, 4.041, 0.0], [-7.62, 9.429, 0.0], [0.0, 4.041, 0.0], [-5.715, 8.082, 0.0], [-5.715, 2.694, 0.0], [-9.525, 8.082, 0.0], [-1.905, 2.694, 0.0], [-5.715, 6.735, 1.905], [-1.905, 6.735, 1.905], [-9.525, 6.735, 1.905], [-1.905, 1.347, 1.905], [-7.62, 5.388, 1.905], [-3.81, 5.388, 1.905], [0.0, 0.0, 1.905], [0.0, 5.388, 1.905], [-7.62, 4.041, 3.81], [-3.81, 4.041, 3.81], [-7.62, 9.429, 3.81], [0.0, 4.041, 3.81], [-5.715, 8.082, 3.81], [-5.715, 2.694, 3.81], [1.905, 2.694, 3.81], [-1.905, 2.694, 3.81], [-5.713, 6.744, 5.726], [-1.906, 6.733, 5.728], [-9.511, 6.753, 5.741], [-1.902, 1.344, 5.705], [-7.612, 5.391, 5.702], [-3.813, 5.386, 5.712], [0.013, 0.008, 5.722], [-0.002, 5.389, 5.713], [-7.599, 4.029, 7.584], [-3.82, 4.039, 7.616], [0.002, 4.04, 7.615], [-7.595, 9.47, 7.664], [-5.712, 8.103, 7.629], [-1.904, 2.714, 7.592], [-9.506, 8.11, 7.654], [-1.896, 8.034, 7.677], [-7.626, 5.394, 9.471], [-3.854, 5.449, 9.49], [-1.865, 1.3, 9.448], [-5.762, 6.779, 9.562], [0.014, 5.333, 9.561], [-7.526, 10.818, 9.59], [-9.456, 6.809, 9.606], [-1.904, 6.687, 9.61], [-3.884, 9.171, 11.112], [-4.114, 3.861, 11.168], [-2.06, 8.05, 11.264], [-5.565, 7.912, 11.305], [-9.28, 8.05, 11.31], [0.557, 3.965, 11.371], [-2.285, 2.291, 11.434], [-7.473, 9.259, 11.462], [-0.679, 3.491, 13.012], [-3.707, 5.74, 13.238], [0.746, 5.209, 13.082], [-7.198, 4.144, 13.117], [-9.444, 6.994, 13.11], [-4.985, 3.873, 13.173], [-5.937, 6.051, 13.241], [-4.608, 7.626, 13.329], [-8.063, 10.309, 13.242], [-2.38, 7.434, 13.361], [-0.182, 7.144, 13.329], [-6.51, 8.509, 13.34], [-2.76, 3.678, 13.23], [-1.529, 5.497, 13.273], [-1.764, 1.524, 13.383], [0.715, 2.539, 14.702], [-8.329, 7.679, 14.733], [-9.736, 5.752, 14.743], [-4.805, 9.135, 14.874], [-7.254, 5.482, 14.887], [-4.95, 5.246, 14.973], [-0.297, 4.593, 14.92], [-3.904, 3.101, 14.976], [1.931, 4.404, 14.967], [-6.27, 3.41, 14.992], [-2.659, 4.913, 15.03], [-6.051, 7.292, 15.026], [-3.663, 6.992, 15.07], [-0.609, 0.767, 15.016], [-1.581, 2.81, 15.036], [-7.229, 9.474, 15.042], [0.902, 6.428, 15.086], [-1.385, 6.719, 15.093], [-4.812, 7.789, 16.761], [-7.361, 4.193, 16.726], [-5.884, 9.894, 16.702], [-8.218, 10.202, 16.781], [0.899, 5.089, 16.779], [-6.076, 5.985, 16.76], [-8.422, 6.301, 16.622], [-10.729, 6.613, 16.641], [-1.643, 1.516, 16.815], [-0.161, 7.198, 16.82], [-2.468, 7.487, 16.821], [-7.141, 8.094, 16.749], [-9.468, 8.392, 16.637], [-0.349, 3.292, 16.756], [-2.679, 3.576, 16.783], [-5.019, 3.899, 16.75], [-1.397, 5.38, 16.78], [-3.742, 5.686, 16.787], [-3.724, 7.028, 18.556], [-6.27, 3.44, 18.537], [-4.797, 9.126, 18.514], [-7.108, 9.418, 18.547], [1.997, 4.33, 18.53], [-5.0, 5.236, 18.546], [-7.34, 5.542, 18.502], [-9.65, 5.826, 18.46], [-0.543, 0.743, 18.531], [0.94, 6.425, 18.569], [-1.401, 6.727, 18.586], [-6.053, 7.326, 18.55], [-8.381, 7.623, 18.482], [0.737, 2.53, 18.495], [-1.603, 2.834, 18.574], [-3.935, 3.135, 18.554], [-0.33, 4.63, 18.552], [-2.66, 4.928, 18.554], [-4.81, 7.79, 20.324], [-7.352, 4.2, 20.308], [-5.864, 9.886, 20.286], [-8.193, 10.185, 20.318], [0.911, 5.094, 20.333], [-6.076, 5.995, 20.332], [-8.407, 6.29, 20.288], [-10.73, 6.589, 20.279], [-1.638, 1.504, 20.341], [-0.157, 7.192, 20.348], [-2.483, 7.494, 20.352], [-7.129, 8.085, 20.314], [-9.461, 8.387, 20.3], [-0.357, 3.293, 20.336], [-2.694, 3.598, 20.343], [-5.029, 3.905, 20.329], [-1.421, 5.394, 20.337], [-3.752, 5.696, 20.338], [-3.722, 7.032, 22.124], [-6.263, 3.439, 22.11], [-4.779, 9.13, 22.085], [-7.103, 9.421, 22.098], [1.995, 4.33, 22.105], [-4.996, 5.237, 22.141], [-7.312, 5.531, 22.102], [-9.646, 5.822, 22.038], [-0.553, 0.735, 22.082], [0.926, 6.426, 22.115], [-1.4, 6.724, 22.144], [-6.048, 7.33, 22.123], [-8.371, 7.623, 22.082], [0.732, 2.534, 22.103], [-1.62, 2.838, 22.142], [-3.946, 3.139, 22.128], [-0.338, 4.634, 22.125], [-2.666, 4.933, 22.128], [-4.813, 7.81, 23.9], [-7.353, 4.224, 23.872], [-5.871, 9.878, 23.826], [-8.191, 10.183, 23.86], [0.92, 5.076, 23.898], [-6.061, 5.996, 23.953], [-8.392, 6.29, 23.854], [-10.74, 6.589, 23.803], [-1.66, 1.501, 23.89], [-0.166, 7.181, 23.929], [-2.484, 7.501, 23.942], [-7.141, 8.087, 23.901], [-9.428, 8.36, 23.904], [-0.36, 3.284, 23.937], [-2.703, 3.595, 23.935], [-5.032, 3.93, 23.936], [-1.422, 5.393, 23.915], [-3.76, 5.706, 23.93]]}}, {"contact_face": "(0001)", "contact_strains_percent": [-0.9, -2.9], "area_angstrom2": 102.6, "formula": "Be218S64Zn57", "electron_barrier_eV": 0.96, "hole_barrier_eV": 2.4, "interface_energy_J_per_m2": 1.52, "rough_electron_barriers_at_the_semiconductors_upper_and_lower_faces_from_the_field_in_its_middle_eV": [0.82, 1.1], "k_mesh": [4, 2, 1], "largest_force_eV_per_angstrom": 0.096, "relaxation_settled": true, "thickest_mixed_layer_angstrom": 0.2, "contact_atoms": 218, "contact_atoms_over_3.6_angstrom_from_the_semiconductors": 168, "structure_from_the_learned_potential": {"lattice_angstrom": [[3.81, 5.388, 0.0], [-11.43, 10.776, 0.0], [-4.957, 3.761, 40.696]], "species": ["Be", "Be", "Be", "Be", "Be", "Be", "Be", "Be", "Be", "Be", "Be", "Be", "Be", "Be", "Be", "Be", "Be", "Be", "Be", "Be", "Be", "Be", "Be", "Be", "Be", "Be", "Be", "Be", "Be", "Be", "Be", "Be", "Be", "Be", "Be", "Be", "Be", "Be", "Be", "Be", "Be", "Be", "Be", "Be", "Be", "S", "S", "S", "Be", "S", "Be", "Be", "Zn", "S", "S", "S", "S", "Zn", "S", "Zn", "Zn", "Zn", "S", "Zn", "Zn", "Zn", "Zn", "Zn", "S", "S", "Zn", "S", "S", "S", "S", "S", "S", "S", "S", "Zn", "Zn", "Zn", "Zn", "Zn", "S", "S", "S", "S", "S", "Zn", "Zn", "Zn", "Zn", "Zn", "S", "S", "S", "S", "S", "Zn", "Zn", "Zn", "Zn", "Zn", "S", "S", "S", "S", "S", "Zn", "Zn", "Zn", "Zn", "Zn", "S", "S", "S", "S", "S", "Zn", "Zn", "Zn", "Zn", "Zn", "S", "S", "S", "S", "S", "Zn", "Zn", "Zn", "Zn", "Zn", "S", "S", "S", "S", "S", "Zn", "Zn", "Zn", "Zn", "Zn", "S", "S", "S", "S", "S", "Zn", "Zn", "Zn", "Zn", "Zn", "Zn", "Zn", "S", "Zn", "Zn", "Zn", "S", "S", "S", "S", "S", "S", "Be", "Be", "S", "S", "Be", "Zn", "Be", "Be", "Be", "Be", "Be", "Be", "Be", "Be", "Be", "Be", "Be", "Be", "Be", "Be", "Be", "Be", "Be", "Be", "Be", "Be", "Be", "Be", "Be", "Be", "Be", "Be", "Be", "Be", "Be", "Be", "Be", "Be", "Be", "Be", "Be", "Be", "Be", "Be", "Be", "Be", "Be", "Be", "Be", "Be", "Be", "Be", "Be", "Be", "Be", "Be", "Be", "Be", "Be", "Be", "Be", "Be", "Be", "Be", "Be", "Be", "Be", "Be", "Be", "Be", "Be", "Be", "Be", "Be", "Be", "Be", "Be", "Be", "Be", "Be", "Be", "Be", "Be", "Be", "Be", "Be", "Be", "Be", "Be", "Be", "Be", "Be", "Be", "Be", "Be", "Be", "Be", "Be", "Be", "Be", "Be", "Be", "Be", "Be", "Be", "Be", "Be", "Be", "Be", "Be", "Be", "Be", "Be", "Be", "Be", "Be", "Be", "Be", "Be", "Be", "Be", "Be", "Be", "Be", "Be", "Be", "Be", "Be", "Be", "Be", "Be", "Be", "Be", "Be", "Be", "Be", "Be", "Be", "Be", "Be", "Be", "Be", "Be", "Be", "Be", "Be", "Be", "Be", "Be", "Be", "Be", "Be", "Be", "Be", "Be", "Be", "Be", "Be", "Be", "Be", "Be", "Be", "Be", "Be", "Be", "Be", "Be", "Be", "Be", "Be", "Be", "Be", "Be"], "cartesian_positions_angstrom": [[0.946, 6.638, -14.949], [-5.745, 7.228, -14.966], [-1.28, 6.817, -14.95], [-4.17, 12.87, -14.951], [-6.337, 13.096, -14.932], [-5.417, 11.067, -14.936], [-8.535, 13.343, -14.907], [-3.518, 7.024, -14.91], [-8.901, 9.503, -14.899], [-4.462, 9.036, -14.905], [-6.706, 9.267, -14.907], [-7.299, 15.117, -14.873], [-0.016, 8.577, -14.871], [-0.317, 4.85, -14.869], [-3.217, 10.828, -14.882], [-9.844, 11.478, -14.867], [0.608, 2.822, -14.861], [-7.619, 11.292, -14.867], [-0.652, 1.014, -14.856], [1.897, 4.63, -14.849], [-2.226, 8.795, -14.851], [-4.787, 5.194, -14.84], [-1.611, 3.036, -14.821], [-2.561, 5.012, -14.81], [-9.74, 12.789, -13.264], [-5.662, 8.472, -13.198], [-7.464, 12.614, -13.155], [-6.919, 6.751, -13.156], [-5.298, 12.283, -13.142], [-0.2, 6.504, -13.112], [-2.465, 6.438, -13.113], [-4.723, 6.55, -13.097], [1.943, 5.994, -13.069], [-7.846, 8.624, -13.083], [-8.587, 14.627, -13.045], [-3.512, 8.272, -13.04], [-2.161, 10.22, -13.049], [-1.464, 4.602, -13.023], [-4.391, 10.277, -13.026], [-6.592, 10.517, -13.009], [-3.732, 4.602, -13.006], [0.73, 4.122, -12.993], [-8.776, 10.891, -13.01], [-11.035, 11.041, -12.969], [-0.476, 2.238, -12.948], [-8.01, 9.804, -11.404], [-3.171, 9.474, -11.393], [-0.614, 3.71, -11.368], [-5.688, 13.579, -11.364], [-7.329, 14.964, -11.356], [-1.822, 7.764, -11.329], [1.617, 7.58, -11.331], [-9.078, 13.186, -11.28], [-0.034, 8.849, -11.297], [-5.62, 6.832, -9.68], [-5.632, 12.292, -9.66], [-2.004, 6.64, -9.592], [-3.936, 5.274, -9.63], [1.807, 6.582, -9.524], [-0.141, 5.306, -9.465], [-3.674, 10.98, -9.464], [-7.604, 16.264, -9.42], [-9.485, 12.21, -9.33], [-7.498, 10.951, -9.361], [-5.634, 8.011, -7.724], [-1.956, 8.049, -7.683], [-1.995, 2.624, -7.628], [-5.644, 13.518, -7.646], [-3.805, 9.48, -7.683], [-3.853, 3.998, -7.654], [1.918, 2.811, -7.469], [-7.528, 9.452, -7.632], [-7.571, 14.857, -7.586], [-0.078, 3.982, -7.589], [-5.681, 12.149, -5.753], [-1.946, 6.74, -5.744], [-5.704, 6.752, -5.741], [-9.495, 12.12, -5.685], [1.878, 6.706, -5.713], [-7.57, 10.78, -5.701], [-3.837, 5.36, -5.736], [-3.78, 10.768, -5.726], [0.011, 0.03, -5.67], [-0.057, 5.392, -5.7], [-7.62, 9.429, -3.81], [-3.81, 4.041, -3.81], [-3.81, 9.429, -3.81], [-7.62, 14.817, -3.81], [0.0, 4.041, -3.81], [-5.715, 13.47, -3.81], [-1.905, 8.082, -3.81], [-5.715, 8.082, -3.81], [1.905, 2.694, -3.81], [-1.905, 2.694, -3.81], [-5.715, 12.123, -1.905], [-1.905, 6.735, -1.905], [-5.715, 6.735, -1.905], [-9.525, 12.123, -1.905], [1.905, 6.735, -1.905], [-7.62, 10.776, -1.905], [-3.81, 5.388, -1.905], [-3.81, 10.776, -1.905], [0.0, 0.0, -1.905], [0.0, 5.388, -1.905], [-7.62, 9.429, 0.0], [-3.81, 4.041, 0.0], [-3.81, 9.429, 0.0], [-7.62, 14.817, 0.0], [0.0, 4.041, 0.0], [-5.715, 13.47, 0.0], [-1.905, 8.082, 0.0], [-5.715, 8.082, 0.0], [1.905, 2.694, 0.0], [-1.905, 2.694, 0.0], [-5.715, 12.123, 1.905], [-1.905, 6.735, 1.905], [-5.715, 6.735, 1.905], [-9.525, 12.123, 1.905], [1.905, 6.735, 1.905], [-7.62, 10.776, 1.905], [-3.81, 5.388, 1.905], [-3.81, 10.776, 1.905], [0.0, 0.0, 1.905], [0.0, 5.388, 1.905], [-7.62, 9.429, 3.81], [-3.81, 4.041, 3.81], [-3.81, 9.429, 3.81], [-7.62, 14.817, 3.81], [0.0, 4.041, 3.81], [-5.715, 13.47, 3.81], [-1.905, 8.082, 3.81], [-5.715, 8.082, 3.81], [1.905, 2.694, 3.81], [-1.905, 2.694, 3.81], [-5.719, 12.113, 5.732], [-1.91, 6.755, 5.74], [-5.722, 6.721, 5.736], [-9.516, 12.115, 5.706], [1.903, 6.753, 5.753], [-7.608, 10.751, 5.713], [-3.807, 5.387, 5.713], [-3.817, 10.752, 5.728], [-0.001, 0.018, 5.674], [-0.015, 5.411, 5.685], [-7.606, 14.817, 7.562], [-7.611, 9.38, 7.615], [0.014, 4.05, 7.633], [-3.831, 4.064, 7.642], [-3.852, 9.421, 7.66], [-9.494, 13.49, 7.566], [-1.934, 2.755, 7.632], [-5.714, 13.434, 7.643], [-5.716, 8.005, 7.68], [-1.937, 8.075, 7.69], [-0.091, 5.742, 9.148], [-7.617, 16.196, 9.4], [-9.513, 12.08, 9.424], [-7.605, 10.714, 9.508], [-3.684, 5.439, 9.53], [-3.851, 10.763, 9.563], [1.927, 6.759, 9.583], [-5.763, 12.129, 9.608], [-5.715, 6.635, 9.617], [-1.917, 6.872, 9.645], [-7.519, 14.703, 11.168], [-7.663, 9.083, 11.223], [-5.766, 13.442, 11.232], [-5.835, 7.876, 11.262], [-3.525, 3.877, 11.333], [-4.231, 9.278, 11.387], [1.512, 7.637, 11.395], [-9.349, 13.092, 11.419], [3.41, 5.135, 13.06], [-7.441, 10.119, 13.096], [-2.278, 3.775, 13.108], [-4.269, 7.806, 13.105], [-2.966, 9.637, 13.12], [-0.811, 9.421, 13.138], [-0.099, 3.566, 13.165], [-5.195, 9.9, 13.176], [-5.56, 6.074, 13.169], [1.154, 5.371, 13.19], [-7.05, 13.876, 13.19], [-6.13, 11.923, 13.223], [-1.039, 5.604, 13.253], [-3.297, 5.864, 13.252], [-2.01, 7.565, 13.257], [0.848, 1.548, 13.282], [-1.359, 1.755, 13.283], [-4.898, 13.651, 13.305], [0.227, 7.322, 13.307], [-3.898, 11.692, 13.354], [-9.623, 10.362, 13.362], [-8.364, 12.102, 13.355], [2.04, 3.357, 13.418], [-6.437, 7.982, 13.407], [-3.374, 4.533, 15.003], [-6.23, 10.591, 15.018], [-3.051, 8.313, 15.002], [-8.131, 14.635, 15.033], [-4.001, 10.37, 15.026], [-0.847, 8.103, 15.024], [-7.508, 8.795, 15.051], [2.32, 5.87, 15.05], [-1.166, 4.301, 15.053], [-0.206, 2.297, 15.067], [-5.248, 8.552, 15.054], [-10.69, 11.044, 15.073], [-2.44, 2.514, 15.064], [-4.359, 6.505, 15.063], [-5.92, 14.417, 15.083], [-7.169, 12.615, 15.091], [-8.445, 10.816, 15.092], [-2.109, 6.318, 15.08], [0.12, 6.087, 15.093], [1.031, 4.095, 15.105], [-4.973, 12.382, 15.118], [-9.417, 12.823, 15.127], [-6.552, 6.751, 15.137], [-2.355, 3.796, 16.83], [-1.074, 5.588, 16.868], [-3.308, 5.804, 16.847], [0.192, 7.388, 16.854], [-2.021, 7.625, 16.844], [-4.232, 7.819, 16.831], [-6.457, 8.049, 16.87], [-0.763, 9.414, 16.822], [-2.96, 9.624, 16.827], [-5.183, 9.849, 16.833], [-7.412, 10.074, 16.854], [-5.512, 6.025, 16.886], [-3.906, 11.625, 16.865], [-6.143, 11.865, 16.892], [-8.367, 12.096, 16.895], [0.83, 1.546, 16.874], [-4.867, 13.664, 16.868], [-7.099, 13.891, 16.851], [2.103, 3.342, 16.883], [-0.123, 3.563, 16.867], [-9.638, 10.304, 16.872], [3.372, 5.136, 16.842], [1.15, 5.361, 16.873], [-1.397, 1.77, 16.877], [-3.382, 4.526, 18.638], [-2.115, 6.324, 18.652], [-4.333, 6.548, 18.655], [-0.842, 8.117, 18.645], [-3.065, 8.341, 18.644], [-5.28, 8.561, 18.642], [-7.504, 8.787, 18.652], [-1.793, 10.134, 18.611], [-4.013, 10.357, 18.641], [-6.234, 10.581, 18.64], [-8.457, 10.805, 18.653], [-6.552, 6.77, 18.67], [-4.96, 12.378, 18.664], [-7.186, 12.605, 18.659], [-9.415, 12.827, 18.664], [-0.209, 2.277, 18.652], [-5.918, 14.396, 18.651], [-8.142, 14.623, 18.643], [1.059, 4.073, 18.655], [-1.164, 4.301, 18.644], [-10.683, 11.031, 18.647], [2.333, 5.868, 18.645], [0.108, 6.098, 18.652], [-2.433, 2.505, 18.647], [-2.343, 3.785, 20.429], [-1.072, 5.58, 20.435], [-3.291, 5.805, 20.435], [0.198, 7.378, 20.434], [-2.02, 7.603, 20.435], [-4.24, 7.828, 20.435], [-6.461, 8.05, 20.444], [-0.752, 9.4, 20.43], [-2.969, 9.624, 20.427], [-5.19, 9.847, 20.426], [-7.414, 10.068, 20.43], [-5.51, 6.03, 20.445], [-3.921, 11.642, 20.44], [-6.146, 11.865, 20.442], [-8.37, 12.087, 20.441], [0.833, 1.536, 20.432], [-4.875, 13.661, 20.439], [-7.1, 13.883, 20.435], [2.104, 3.332, 20.435], [-0.122, 3.558, 20.434], [-9.64, 10.29, 20.433], [3.373, 5.126, 20.425], [1.149, 5.354, 20.426], [-1.391, 1.761, 20.434], [-3.381, 4.524, 22.222], [-2.112, 6.323, 22.212], [-4.33, 6.548, 22.224], [-0.842, 8.117, 22.226], [-3.059, 8.343, 22.23], [-5.28, 8.565, 22.222], [-7.506, 8.78, 22.229], [-1.787, 10.14, 22.221], [-4.011, 10.363, 22.209], [-6.236, 10.579, 22.207], [-8.464, 10.799, 22.211], [-6.549, 6.767, 22.235], [-4.966, 12.372, 22.225], [-7.192, 12.59, 22.23], [-9.416, 12.814, 22.219], [-0.209, 2.266, 22.213], [-5.922, 14.387, 22.224], [-8.145, 14.612, 22.216], [1.061, 4.062, 22.208], [-1.162, 4.294, 22.222], [-10.685, 11.019, 22.196], [2.333, 5.862, 22.202], [0.107, 6.094, 22.207], [-2.433, 2.497, 22.22], [-2.345, 3.778, 24.014], [-1.07, 5.572, 23.993], [-3.29, 5.806, 23.996], [0.194, 7.373, 24.035], [-2.022, 7.605, 24.022], [-4.239, 7.834, 24.03], [-6.455, 8.061, 24.028], [-0.761, 9.403, 24.022], [-2.966, 9.635, 23.994], [-5.181, 9.851, 23.99], [-7.414, 10.058, 23.981], [-5.508, 6.046, 24.033], [-3.91, 11.66, 24.031], [-6.144, 11.866, 24.026], [-8.371, 12.068, 24.017], [0.829, 1.518, 23.989], [-4.872, 13.654, 24.016], [-7.105, 13.869, 24.016], [2.102, 3.315, 24.002], [-0.126, 3.547, 24.003], [-9.643, 10.269, 23.986], [3.362, 5.111, 23.979], [1.142, 5.343, 23.955], [-1.397, 1.752, 23.995]]}, "structure_relaxed_in_r2scan": {"lattice_angstrom": [[3.81, 5.388, 0.0], [-11.43, 10.776, 0.0], [-4.947, 3.767, 40.714]], "species": ["Be", "Be", "Be", "Be", "Be", "Be", "Be", "Be", "Be", "Be", "Be", "Be", "Be", "Be", "Be", "Be", "Be", "Be", "Be", "Be", "Be", "Be", "Be", "Be", "Be", "Be", "Be", "Be", "Be", "Be", "Be", "Be", "Be", "Be", "Be", "Be", "Be", "Be", "Be", "Be", "Be", "Be", "Be", "Be", "Be", "S", "S", "S", "Be", "S", "Be", "Be", "Zn", "S", "S", "S", "S", "Zn", "S", "Zn", "Zn", "Zn", "S", "Zn", "Zn", "Zn", "Zn", "Zn", "S", "S", "Zn", "S", "S", "S", "S", "S", "S", "S", "S", "Zn", "Zn", "Zn", "Zn", "Zn", "S", "S", "S", "S", "S", "Zn", "Zn", "Zn", "Zn", "Zn", "S", "S", "S", "S", "S", "Zn", "Zn", "Zn", "Zn", "Zn", "S", "S", "S", "S", "S", "Zn", "Zn", "Zn", "Zn", "Zn", "S", "S", "S", "S", "S", "Zn", "Zn", "Zn", "Zn", "Zn", "S", "S", "S", "S", "S", "Zn", "Zn", "Zn", "Zn", "Zn", "S", "S", "S", "S", "S", "Zn", "Zn", "Zn", "Zn", "Zn", "S", "S", "S", "S", "S", "Zn", "Zn", "Zn", "Zn", "Zn", "Zn", "Zn", "S", "Zn", "Zn", "Zn", "S", "S", "S", "S", "S", "S", "Be", "Be", "S", "S", "Be", "Zn", "Be", "Be", "Be", "Be", "Be", "Be", "Be", "Be", "Be", "Be", "Be", "Be", "Be", "Be", "Be", "Be", "Be", "Be", "Be", "Be", "Be", "Be", "Be", "Be", "Be", "Be", "Be", "Be", "Be", "Be", "Be", "Be", "Be", "Be", "Be", "Be", "Be", "Be", "Be", "Be", "Be", "Be", "Be", "Be", "Be", "Be", "Be", "Be", "Be", "Be", "Be", "Be", "Be", "Be", "Be", "Be", "Be", "Be", "Be", "Be", "Be", "Be", "Be", "Be", "Be", "Be", "Be", "Be", "Be", "Be", "Be", "Be", "Be", "Be", "Be", "Be", "Be", "Be", "Be", "Be", "Be", "Be", "Be", "Be", "Be", "Be", "Be", "Be", "Be", "Be", "Be", "Be", "Be", "Be", "Be", "Be", "Be", "Be", "Be", "Be", "Be", "Be", "Be", "Be", "Be", "Be", "Be", "Be", "Be", "Be", "Be", "Be", "Be", "Be", "Be", "Be", "Be", "Be", "Be", "Be", "Be", "Be", "Be", "Be", "Be", "Be", "Be", "Be", "Be", "Be", "Be", "Be", "Be", "Be", "Be", "Be", "Be", "Be", "Be", "Be", "Be", "Be", "Be", "Be", "Be", "Be", "Be", "Be", "Be", "Be", "Be", "Be", "Be", "Be", "Be", "Be", "Be", "Be", "Be", "Be", "Be", "Be", "Be", "Be", "Be", "Be", "Be"], "cartesian_positions_angstrom": [[0.94, 6.66, -14.942], [-5.754, 7.241, -14.99], [-1.281, 6.811, -14.963], [-4.18, 12.875, -14.946], [-6.342, 13.088, -14.933], [-5.42, 11.066, -14.9], [-8.531, 13.346, -14.898], [-3.521, 7.024, -14.924], [-8.92, 9.505, -14.882], [-4.461, 9.04, -14.894], [-6.725, 9.272, -14.893], [-7.31, 15.108, -14.862], [-0.023, 8.586, -14.861], [-0.309, 4.857, -14.846], [-3.207, 10.822, -14.864], [-9.855, 11.463, -14.854], [0.596, 2.834, -14.832], [-7.642, 11.29, -14.864], [-0.668, 1.016, -14.825], [1.878, 4.646, -14.814], [-2.223, 8.782, -14.818], [-4.788, 5.186, -14.826], [-1.62, 3.05, -14.794], [-2.55, 5.01, -14.787], [-9.736, 12.782, -13.246], [-5.673, 8.479, -13.232], [-7.446, 12.618, -13.167], [-6.912, 6.769, -13.179], [-5.296, 12.293, -13.147], [-0.199, 6.661, -13.113], [-2.476, 6.492, -13.16], [-4.745, 6.575, -13.111], [1.912, 5.986, -13.068], [-7.845, 8.621, -13.088], [-8.586, 14.637, -13.048], [-3.542, 8.294, -13.039], [-2.153, 10.231, -13.032], [-1.462, 4.748, -12.947], [-4.388, 10.305, -13.025], [-6.593, 10.545, -13.006], [-3.717, 4.657, -12.988], [0.754, 4.069, -12.947], [-8.766, 10.894, -13.013], [-11.024, 11.025, -12.976], [-0.44, 2.205, -12.916], [-7.99, 9.818, -11.404], [-3.172, 9.478, -11.383], [-0.676, 3.734, -11.356], [-5.663, 13.544, -11.409], [-7.289, 14.943, -11.372], [-1.848, 7.698, -11.374], [1.581, 7.514, -11.37], [-9.118, 13.196, -11.288], [-0.062, 8.82, -11.312], [-5.619, 6.831, -9.656], [-5.626, 12.293, -9.643], [-2.015, 6.635, -9.575], [-3.947, 5.255, -9.64], [1.798, 6.555, -9.522], [-0.161, 5.291, -9.46], [-3.67, 10.969, -9.473], [-7.6, 16.24, -9.46], [-9.489, 12.206, -9.326], [-7.492, 10.948, -9.372], [-5.634, 8.008, -7.718], [-1.958, 8.048, -7.693], [-1.997, 2.606, -7.646], [-5.644, 13.523, -7.651], [-3.806, 9.475, -7.669], [-3.85, 3.986, -7.641], [1.924, 2.811, -7.479], [-7.528, 9.454, -7.622], [-7.572, 14.86, -7.584], [-0.081, 3.97, -7.573], [-5.682, 12.154, -5.742], [-1.944, 6.74, -5.734], [-5.704, 6.75, -5.723], [-9.495, 12.123, -5.679], [1.878, 6.704, -5.703], [-7.568, 10.783, -5.71], [-3.836, 5.36, -5.748], [-3.782, 10.772, -5.735], [0.012, 0.033, -5.683], [-0.058, 5.393, -5.709], [-7.62, 9.429, -3.81], [-3.81, 4.041, -3.81], [-3.81, 9.429, -3.81], [-7.62, 14.817, -3.81], [0.0, 4.041, -3.81], [-5.715, 13.47, -3.81], [-1.905, 8.082, -3.81], [-5.715, 8.082, -3.81], [1.905, 2.694, -3.81], [-1.905, 2.694, -3.81], [-5.715, 12.123, -1.905], [-1.905, 6.735, -1.905], [-5.715, 6.735, -1.905], [-9.525, 12.123, -1.905], [1.905, 6.735, -1.905], [-7.62, 10.776, -1.905], [-3.81, 5.388, -1.905], [-3.81, 10.776, -1.905], [0.0, 0.0, -1.905], [0.0, 5.388, -1.905], [-7.62, 9.429, 0.0], [-3.81, 4.041, 0.0], [-3.81, 9.429, 0.0], [-7.62, 14.817, 0.0], [0.0, 4.041, 0.0], [-5.715, 13.47, 0.0], [-1.905, 8.082, 0.0], [-5.715, 8.082, 0.0], [1.905, 2.694, 0.0], [-1.905, 2.694, 0.0], [-5.715, 12.123, 1.905], [-1.905, 6.735, 1.905], [-5.715, 6.735, 1.905], [-9.525, 12.123, 1.905], [1.905, 6.735, 1.905], [-7.62, 10.776, 1.905], [-3.81, 5.388, 1.905], [-3.81, 10.776, 1.905], [0.0, 0.0, 1.905], [0.0, 5.388, 1.905], [-7.62, 9.429, 3.81], [-3.81, 4.041, 3.81], [-3.81, 9.429, 3.81], [-7.62, 14.817, 3.81], [0.0, 4.041, 3.81], [-5.715, 13.47, 3.81], [-1.905, 8.082, 3.81], [-5.715, 8.082, 3.81], [1.905, 2.694, 3.81], [-1.905, 2.694, 3.81], [-5.719, 12.111, 5.727], [-1.915, 6.746, 5.726], [-5.722, 6.723, 5.733], [-9.515, 12.114, 5.702], [1.904, 6.75, 5.742], [-7.608, 10.746, 5.732], [-3.811, 5.381, 5.727], [-3.814, 10.75, 5.739], [-0.002, 0.019, 5.684], [-0.017, 5.406, 5.697], [-7.608, 14.811, 7.56], [-7.611, 9.371, 7.628], [0.012, 4.04, 7.636], [-3.837, 4.04, 7.635], [-3.846, 9.413, 7.655], [-9.496, 13.488, 7.575], [-1.934, 2.745, 7.64], [-5.72, 13.428, 7.658], [-5.708, 7.997, 7.7], [-1.942, 8.046, 7.701], [-0.09, 5.705, 9.201], [-7.607, 16.179, 9.421], [-9.514, 12.075, 9.422], [-7.616, 10.694, 9.547], [-3.691, 5.38, 9.571], [-3.853, 10.757, 9.573], [1.935, 6.739, 9.57], [-5.769, 12.117, 9.605], [-5.709, 6.623, 9.625], [-1.936, 6.83, 9.645], [-7.516, 14.668, 11.161], [-7.654, 9.037, 11.264], [-5.778, 13.39, 11.275], [-5.768, 7.842, 11.317], [-3.588, 3.739, 11.311], [-4.233, 9.289, 11.37], [1.54, 7.589, 11.414], [-9.371, 13.074, 11.44], [3.403, 5.165, 13.105], [-7.442, 10.141, 13.122], [-2.287, 3.804, 13.086], [-4.257, 7.794, 13.19], [-2.972, 9.639, 13.102], [-0.808, 9.441, 13.134], [-0.102, 3.59, 13.108], [-5.181, 9.897, 13.186], [-5.56, 6.084, 13.163], [1.146, 5.401, 13.164], [-7.054, 13.876, 13.2], [-6.132, 11.937, 13.223], [-1.058, 5.635, 13.215], [-3.291, 5.887, 13.286], [-2.022, 7.57, 13.279], [0.846, 1.554, 13.277], [-1.365, 1.774, 13.273], [-4.889, 13.65, 13.287], [0.206, 7.344, 13.261], [-3.896, 11.682, 13.363], [-9.626, 10.394, 13.334], [-8.356, 12.102, 13.348], [2.028, 3.378, 13.396], [-6.43, 7.981, 13.402], [-3.358, 4.538, 14.988], [-6.221, 10.606, 14.989], [-3.061, 8.318, 14.98], [-8.133, 14.64, 15.006], [-4.006, 10.368, 15.007], [-0.847, 8.101, 14.996], [-7.499, 8.8, 15.038], [2.318, 5.88, 15.027], [-1.159, 4.311, 15.005], [-0.202, 2.319, 15.028], [-5.262, 8.572, 15.039], [-10.689, 11.055, 15.045], [-2.438, 2.527, 15.031], [-4.356, 6.5, 15.053], [-5.914, 14.427, 15.037], [-7.164, 12.617, 15.08], [-8.449, 10.823, 15.069], [-2.115, 6.332, 15.078], [0.115, 6.096, 15.055], [1.032, 4.103, 15.078], [-4.976, 12.392, 15.101], [-9.413, 12.832, 15.108], [-6.554, 6.764, 15.123], [-2.349, 3.804, 16.805], [-1.078, 5.608, 16.841], [-3.318, 5.817, 16.828], [0.189, 7.396, 16.82], [-2.028, 7.641, 16.824], [-4.233, 7.824, 16.819], [-6.45, 8.05, 16.851], [-0.768, 9.43, 16.787], [-2.958, 9.632, 16.795], [-5.178, 9.849, 16.795], [-7.414, 10.092, 16.818], [-5.509, 6.03, 16.861], [-3.9, 11.627, 16.84], [-6.139, 11.882, 16.867], [-8.37, 12.104, 16.873], [0.832, 1.556, 16.852], [-4.869, 13.666, 16.839], [-7.096, 13.894, 16.829], [2.092, 3.356, 16.856], [-0.122, 3.576, 16.842], [-9.64, 10.322, 16.84], [3.371, 5.154, 16.815], [1.142, 5.372, 16.842], [-1.398, 1.783, 16.851], [-3.378, 4.534, 18.627], [-2.114, 6.333, 18.638], [-4.331, 6.551, 18.641], [-0.842, 8.12, 18.623], [-3.06, 8.348, 18.628], [-5.274, 8.57, 18.626], [-7.5, 8.793, 18.634], [-1.792, 10.14, 18.594], [-4.008, 10.361, 18.624], [-6.225, 10.584, 18.61], [-8.459, 10.815, 18.634], [-6.546, 6.776, 18.662], [-4.956, 12.383, 18.644], [-7.178, 12.607, 18.65], [-9.411, 12.833, 18.654], [-0.211, 2.287, 18.634], [-5.914, 14.403, 18.624], [-8.142, 14.631, 18.626], [1.06, 4.082, 18.644], [-1.16, 4.313, 18.623], [-10.682, 11.04, 18.621], [2.331, 5.879, 18.628], [0.108, 6.103, 18.634], [-2.433, 2.515, 18.625], [-2.35, 3.794, 20.422], [-1.077, 5.593, 20.427], [-3.294, 5.817, 20.425], [0.193, 7.386, 20.426], [-2.024, 7.613, 20.436], [-4.243, 7.834, 20.434], [-6.462, 8.059, 20.442], [-0.756, 9.41, 20.428], [-2.97, 9.632, 20.418], [-5.189, 9.857, 20.41], [-7.416, 10.081, 20.407], [-5.511, 6.04, 20.449], [-3.919, 11.649, 20.43], [-6.145, 11.874, 20.44], [-8.374, 12.094, 20.439], [0.832, 1.543, 20.425], [-4.878, 13.669, 20.427], [-7.1, 13.89, 20.426], [2.098, 3.341, 20.433], [-0.124, 3.569, 20.432], [-9.643, 10.303, 20.414], [3.37, 5.14, 20.411], [1.144, 5.362, 20.412], [-1.394, 1.77, 20.434], [-3.379, 4.532, 22.235], [-2.109, 6.329, 22.222], [-4.327, 6.556, 22.24], [-0.841, 8.122, 22.228], [-3.053, 8.356, 22.244], [-5.275, 8.576, 22.232], [-7.499, 8.79, 22.237], [-1.788, 10.148, 22.231], [-4.006, 10.373, 22.21], [-6.231, 10.585, 22.195], [-8.458, 10.802, 22.209], [-6.547, 6.779, 22.248], [-4.962, 12.379, 22.224], [-7.182, 12.597, 22.237], [-9.41, 12.818, 22.231], [-0.211, 2.272, 22.223], [-5.916, 14.392, 22.226], [-8.14, 14.617, 22.225], [1.062, 4.071, 22.224], [-1.16, 4.304, 22.228], [-10.684, 11.028, 22.185], [2.33, 5.869, 22.206], [0.11, 6.097, 22.211], [-2.433, 2.507, 22.222], [-2.354, 3.79, 24.035], [-1.08, 5.586, 24.011], [-3.291, 5.815, 24.014], [0.185, 7.382, 24.053], [-2.037, 7.617, 24.043], [-4.241, 7.84, 24.055], [-6.454, 8.08, 24.061], [-0.768, 9.417, 24.042], [-2.965, 9.644, 24.011], [-5.179, 9.871, 24.003], [-7.408, 10.077, 23.977], [-5.504, 6.062, 24.06], [-3.907, 11.678, 24.043], [-6.138, 11.879, 24.043], [-8.372, 12.078, 24.03], [0.827, 1.526, 24.001], [-4.867, 13.673, 24.03], [-7.098, 13.874, 24.033], [2.104, 3.324, 24.025], [-0.13, 3.566, 24.028], [-9.645, 10.284, 23.994], [3.365, 5.125, 23.991], [1.141, 5.347, 23.967], [-1.396, 1.763, 24.016]]}}, {"contact_face": "(10-10)", "contact_strains_percent": [5.4, -3.4], "area_angstrom2": 82.1, "formula": "Be140S53Zn46", "electron_barrier_eV": 1.03, "hole_barrier_eV": 2.32, "interface_energy_J_per_m2": 1.38, "rough_electron_barriers_at_the_semiconductors_upper_and_lower_faces_from_the_field_in_its_middle_eV": [1.41, 0.66], "k_mesh": [4, 4, 1], "largest_force_eV_per_angstrom": 0.058, "relaxation_settled": true, "thickest_mixed_layer_angstrom": 1.6, "contact_atoms": 140, "contact_atoms_over_3.6_angstrom_from_the_semiconductors": 97, "structure_from_the_learned_potential": {"lattice_angstrom": [[-7.62, 0.0, 0.0], [-3.81, -10.776, 0.0], [-1.411, -3.818, 38.487]], "species": ["Be", "Be", "Be", "Be", "Be", "Be", "Be", "Be", "Be", "Be", "Be", "Be", "Be", "Be", "Be", "Be", "Be", "Be", "Be", "Be", "Be", "Be", "Be", "Be", "Be", "Be", "Be", "Be", "Be", "Be", "Be", "Be", "Be", "Be", "S", "Be", "Be", "S", "S", "Be", "Be", "Be", "S", "S", "S", "S", "Zn", "S", "Zn", "Zn", "S", "Zn", "Zn", "Zn", "Zn", "Zn", "S", "S", "S", "S", "S", "S", "S", "S", "Zn", "Zn", "Zn", "Zn", "S", "S", "S", "S", "Zn", "Zn", "Zn", "Zn", "S", "S", "S", "S", "Zn", "Zn", "Zn", "Zn", "S", "S", "S", "S", "Zn", "Zn", "Zn", "Zn", "S", "S", "S", "S", "Zn", "Zn", "Zn", "Zn", "S", "S", "S", "S", "Zn", "Zn", "Zn", "Zn", "S", "S", "S", "S", "Zn", "Zn", "Zn", "Zn", "S", "S", "S", "S", "Zn", "Zn", "Zn", "Zn", "Zn", "Zn", "Zn", "S", "Zn", "S", "S", "S", "S", "S", "Be", "S", "Zn", "Zn", "S", "Be", "Be", "Be", "Be", "Be", "Be", "Be", "Be", "Be", "Be", "Be", "Be", "Be", "Be", "Be", "Be", "Be", "Be", "Be", "Be", "Be", "Be", "Be", "Be", "Be", "Be", "Be", "Be", "Be", "Be", "Be", "Be", "Be", "Be", "Be", "Be", "Be", "Be", "Be", "Be", "Be", "Be", "Be", "Be", "Be", "Be", "Be", "Be", "Be", "Be", "Be", "Be", "Be", "Be", "Be", "Be", "Be", "Be", "Be", "Be", "Be", "Be", "Be", "Be", "Be", "Be", "Be", "Be", "Be", "Be", "Be", "Be", "Be", "Be", "Be", "Be", "Be", "Be", "Be", "Be", "Be", "Be", "Be", "Be", "Be", "Be", "Be", "Be", "Be", "Be", "Be", "Be", "Be", "Be", "Be", "Be", "Be", "Be", "Be", "Be"], "cartesian_positions_angstrom": [[-6.108, -2.648, -15.655], [-4.095, -5.935, -15.556], [-2.262, -0.554, -15.589], [-8.001, -3.761, -15.548], [-4.148, -10.241, -15.542], [-9.827, -9.172, -15.523], [-7.892, -8.066, -15.516], [-5.982, -6.942, -15.51], [-2.278, -4.82, -15.492], [-4.169, -1.672, -15.47], [-6.032, -9.178, -14.957], [-7.941, -1.642, -14.857], [-4.098, -8.059, -14.828], [-7.918, -10.284, -14.814], [-9.855, -6.96, -14.791], [-6.022, -0.557, -14.794], [-2.317, -2.708, -14.81], [-7.928, -5.894, -14.768], [-4.287, -3.802, -14.682], [-6.956, -3.225, -13.778], [-6.815, -7.548, -13.651], [-1.381, -0.032, -13.63], [-8.85, -8.616, -13.607], [-10.804, -9.763, -13.601], [-8.909, -4.312, -13.545], [-4.89, -6.38, -13.464], [-3.263, -1.153, -13.401], [-5.029, -8.75, -13.049], [-1.207, -2.151, -12.998], [-7.124, -0.968, -12.973], [-6.955, -9.586, -12.93], [-8.79, -6.58, -12.877], [-3.038, -7.752, -12.861], [-7.007, -5.464, -12.852], [-5.394, -4.138, -12.797], [-5.103, 0.102, -12.813], [-8.807, -8.494, -11.51], [-4.269, -1.348, -11.499], [-4.251, -6.936, -11.429], [-8.91, -3.542, -11.389], [-6.043, -8.089, -11.213], [-5.683, -2.832, -11.148], [-7.63, -1.828, -11.158], [-7.617, -6.687, -11.078], [-9.531, -9.349, -9.707], [-5.788, -9.424, -9.596], [-7.652, 0.052, -9.612], [-1.949, -4.097, -9.566], [-3.869, -0.019, -9.588], [-3.837, -5.494, -9.583], [-5.656, -4.022, -9.444], [-7.602, -5.286, -9.224], [-9.526, -8.104, -7.684], [-5.708, -8.136, -7.625], [-1.899, -2.634, -7.654], [-5.703, -2.639, -7.566], [-7.611, -1.285, -7.668], [-3.807, -1.306, -7.658], [-3.814, -6.768, -7.646], [-7.61, -6.777, -7.513], [-9.525, -9.425, -5.76], [-5.709, -9.442, -5.716], [-5.71, -4.037, -5.717], [-1.913, -4.015, -5.77], [-7.627, -5.361, -5.655], [-3.806, -5.402, -5.72], [-3.81, 0.003, -5.702], [0.006, -0.001, -5.699], [-7.62, -6.735, -3.81], [-3.81, -6.735, -3.81], [-3.81, -1.347, -3.81], [-7.62, -1.347, -3.81], [-5.715, -2.694, -3.81], [-1.905, -2.694, -3.81], [-5.715, -8.082, -3.81], [-9.525, -8.082, -3.81], [-5.715, -4.041, -1.905], [-1.905, -4.041, -1.905], [-5.715, -9.429, -1.905], [-9.525, -9.429, -1.905], [-3.81, 0.0, -1.905], [0.0, 0.0, -1.905], [-3.81, -5.388, -1.905], [-7.62, -5.388, -1.905], [-3.81, -1.347, 0.0], [-7.62, -1.347, 0.0], [-3.81, -6.735, 0.0], [-7.62, -6.735, 0.0], [-5.715, -8.082, 0.0], [-9.525, -8.082, 0.0], [-1.905, -2.694, 0.0], [-5.715, -2.694, 0.0], [-5.715, -9.429, 1.905], [-9.525, -9.429, 1.905], [-1.905, -4.041, 1.905], [-5.715, -4.041, 1.905], [-3.81, -5.388, 1.905], [-7.62, -5.388, 1.905], [0.0, 0.0, 1.905], [-3.81, 0.0, 1.905], [-3.81, -6.735, 3.81], [-7.62, -6.735, 3.81], [-7.62, -1.347, 3.81], [-3.81, -1.347, 3.81], [-1.905, -2.694, 3.81], [-5.715, -2.694, 3.81], [-9.525, -8.082, 3.81], [-5.715, -8.082, 3.81], [-1.905, -4.042, 5.732], [-5.718, -4.059, 5.715], [-9.528, -9.421, 5.723], [-5.706, -9.411, 5.73], [0.006, -0.004, 5.724], [-3.808, 0.026, 5.679], [-7.628, -5.404, 5.721], [-3.806, -5.395, 5.72], [-3.813, -1.345, 7.551], [-3.785, -6.761, 7.64], [-7.655, -6.729, 7.644], [-7.606, -1.363, 7.638], [-5.698, -2.692, 7.602], [-5.73, -8.054, 7.64], [-1.907, -2.677, 7.622], [-9.527, -8.172, 7.706], [-3.737, -5.351, 9.426], [-3.933, 0.125, 9.34], [-7.656, -5.316, 9.492], [-5.697, -9.488, 9.477], [-7.533, 0.023, 9.53], [-5.656, -4.12, 9.493], [-1.933, -3.952, 9.628], [-9.566, -9.348, 9.666], [-3.755, -1.304, 11.15], [-7.614, -1.775, 11.248], [-2.048, -2.561, 11.242], [-7.4, -6.69, 11.347], [-5.42, -3.057, 11.52], [-6.054, -8.544, 11.522], [-3.638, -6.483, 11.902], [-4.53, -0.619, 13.014], [-10.349, -8.122, 13.061], [-8.426, -2.709, 13.082], [-6.592, -5.906, 13.09], [-4.566, -4.885, 13.073], [-6.605, -1.574, 13.095], [-8.385, -7.033, 13.121], [-6.456, -10.274, 13.204], [-2.634, -3.758, 13.223], [-4.633, -9.273, 13.266], [-4.658, -7.079, 13.714], [-8.413, -9.224, 13.737], [-2.635, -5.914, 13.726], [-10.316, -10.238, 13.748], [-6.505, -3.798, 13.756], [-4.598, -2.772, 13.789], [-2.657, -1.68, 13.827], [-8.406, -4.826, 13.84], [-6.49, -8.186, 13.853], [-0.832, -0.531, 13.88], [-5.561, -1.11, 15.009], [-5.544, -5.431, 15.007], [-9.37, -7.587, 15.015], [-7.487, -2.191, 15.033], [-3.632, -0.054, 15.037], [-7.461, -6.499, 15.054], [-3.626, -4.361, 15.05], [-3.669, -8.647, 15.073], [-1.732, -3.274, 15.184], [-5.552, -9.744, 15.196], [-3.641, -6.504, 15.717], [-5.554, -3.277, 15.742], [-3.648, -2.212, 15.749], [-9.364, -9.737, 15.751], [-7.47, -8.672, 15.758], [-7.451, -0.025, 15.778], [-5.554, -7.581, 15.786], [-7.453, -4.348, 15.784], [-9.352, -5.421, 15.783], [-1.745, -1.117, 15.826], [-4.6, -0.578, 17.03], [-6.503, -1.658, 17.035], [-8.405, -2.733, 17.068], [-6.505, -5.969, 17.03], [-2.701, -3.824, 17.077], [-8.413, -7.045, 17.03], [-4.598, -4.896, 17.03], [-10.321, -8.122, 17.037], [-4.603, -9.191, 17.085], [-6.51, -10.28, 17.086], [-10.31, -10.276, 17.742], [-0.789, -0.578, 17.762], [-2.693, -1.663, 17.746], [-8.405, -4.887, 17.739], [-4.606, -2.737, 17.725], [-2.692, -5.974, 17.726], [-6.499, -3.814, 17.734], [-4.607, -7.043, 17.731], [-6.51, -8.125, 17.744], [-8.414, -9.201, 17.73], [-5.549, -1.123, 19.01], [-7.45, -2.202, 19.018], [-1.742, -3.274, 19.037], [-7.464, -6.51, 19.015], [-3.654, -4.36, 18.998], [-9.365, -7.59, 19.015], [-5.563, -5.438, 19.013], [-3.656, -8.661, 19.02], [-5.554, -9.74, 19.046], [-3.648, -0.04, 19.028], [-7.449, -0.044, 19.722], [-1.737, -1.124, 19.723], [-3.649, -2.203, 19.685], [-9.373, -5.431, 19.686], [-5.554, -3.279, 19.71], [-3.652, -6.507, 19.69], [-7.46, -4.348, 19.701], [-5.56, -7.585, 19.727], [-7.463, -8.665, 19.711], [-9.365, -9.745, 19.71], [-6.494, -1.651, 21.0], [-8.394, -2.737, 20.986], [-2.696, -3.822, 20.968], [-8.427, -7.055, 20.976], [-4.61, -4.912, 20.988], [-10.334, -8.124, 20.982], [-6.528, -5.978, 20.986], [-4.601, -9.205, 21.006], [-6.503, -10.268, 21.02], [-4.588, -0.587, 20.98], [-0.776, -0.589, 21.692], [-2.686, -1.657, 21.65], [-4.603, -2.749, 21.652], [-2.72, -5.975, 21.669], [-6.5, -3.842, 21.697], [-4.634, -7.059, 21.683], [-8.426, -4.882, 21.641], [-6.529, -8.138, 21.72], [-8.414, -9.198, 21.667], [-10.303, -10.252, 21.727]]}, "structure_relaxed_in_r2scan": {"lattice_angstrom": [[-7.62, 0.0, 0.0], [-3.81, -10.776, 0.0], [-1.39, -3.82, 38.472]], "species": ["Be", "Be", "Be", "Be", "Be", "Be", "Be", "Be", "Be", "Be", "Be", "Be", "Be", "Be", "Be", "Be", "Be", "Be", "Be", "Be", "Be", "Be", "Be", "Be", "Be", "Be", "Be", "Be", "Be", "Be", "Be", "Be", "Be", "Be", "S", "Be", "Be", "S", "S", "Be", "Be", "Be", "S", "S", "S", "S", "Zn", "S", "Zn", "Zn", "S", "Zn", "Zn", "Zn", "Zn", "Zn", "S", "S", "S", "S", "S", "S", "S", "S", "Zn", "Zn", "Zn", "Zn", "S", "S", "S", "S", "Zn", "Zn", "Zn", "Zn", "S", "S", "S", "S", "Zn", "Zn", "Zn", "Zn", "S", "S", "S", "S", "Zn", "Zn", "Zn", "Zn", "S", "S", "S", "S", "Zn", "Zn", "Zn", "Zn", "S", "S", "S", "S", "Zn", "Zn", "Zn", "Zn", "S", "S", "S", "S", "Zn", "Zn", "Zn", "Zn", "S", "S", "S", "S", "Zn", "Zn", "Zn", "Zn", "Zn", "Zn", "Zn", "S", "Zn", "S", "S", "S", "S", "S", "Be", "S", "Zn", "Zn", "S", "Be", "Be", "Be", "Be", "Be", "Be", "Be", "Be", "Be", "Be", "Be", "Be", "Be", "Be", "Be", "Be", "Be", "Be", "Be", "Be", "Be", "Be", "Be", "Be", "Be", "Be", "Be", "Be", "Be", "Be", "Be", "Be", "Be", "Be", "Be", "Be", "Be", "Be", "Be", "Be", "Be", "Be", "Be", "Be", "Be", "Be", "Be", "Be", "Be", "Be", "Be", "Be", "Be", "Be", "Be", "Be", "Be", "Be", "Be", "Be", "Be", "Be", "Be", "Be", "Be", "Be", "Be", "Be", "Be", "Be", "Be", "Be", "Be", "Be", "Be", "Be", "Be", "Be", "Be", "Be", "Be", "Be", "Be", "Be", "Be", "Be", "Be", "Be", "Be", "Be", "Be", "Be", "Be", "Be", "Be", "Be", "Be", "Be", "Be", "Be"], "cartesian_positions_angstrom": [[-6.129, -2.65, -15.666], [-4.123, -5.936, -15.558], [-2.273, -0.568, -15.586], [-8.018, -3.753, -15.533], [-4.152, -10.239, -15.527], [-9.842, -9.17, -15.501], [-7.902, -8.08, -15.506], [-5.99, -6.972, -15.514], [-2.295, -4.824, -15.46], [-4.188, -1.672, -15.453], [-6.057, -9.183, -14.953], [-7.945, -1.632, -14.865], [-4.101, -8.071, -14.834], [-7.936, -10.301, -14.822], [-9.884, -6.949, -14.765], [-6.026, -0.579, -14.792], [-2.338, -2.712, -14.8], [-7.929, -5.903, -14.749], [-4.327, -3.81, -14.673], [-6.946, -3.193, -13.801], [-6.829, -7.558, -13.654], [-1.389, -0.043, -13.655], [-8.847, -8.617, -13.61], [-10.796, -9.776, -13.612], [-8.901, -4.321, -13.535], [-4.855, -6.481, -13.503], [-3.27, -1.152, -13.422], [-5.041, -8.782, -13.095], [-1.2, -2.157, -13.011], [-7.135, -0.974, -12.988], [-6.957, -9.594, -12.949], [-8.792, -6.576, -12.883], [-3.04, -7.774, -12.849], [-6.996, -5.462, -12.84], [-5.421, -4.11, -12.786], [-5.105, 0.088, -12.823], [-8.765, -8.488, -11.547], [-4.279, -1.331, -11.481], [-4.226, -6.918, -11.408], [-8.9, -3.533, -11.417], [-6.007, -8.071, -11.246], [-5.713, -2.805, -11.152], [-7.647, -1.798, -11.15], [-7.591, -6.699, -11.076], [-9.513, -9.339, -9.708], [-5.78, -9.412, -9.589], [-7.647, 0.068, -9.617], [-1.94, -4.089, -9.577], [-3.855, -0.017, -9.587], [-3.827, -5.492, -9.589], [-5.666, -4.016, -9.441], [-7.6, -5.3, -9.233], [-9.522, -8.103, -7.697], [-5.702, -8.135, -7.628], [-1.888, -2.635, -7.669], [-5.7, -2.639, -7.571], [-7.605, -1.285, -7.654], [-3.799, -1.311, -7.645], [-3.81, -6.762, -7.632], [-7.606, -6.777, -7.5], [-9.522, -9.422, -5.749], [-5.706, -9.44, -5.704], [-5.708, -4.034, -5.709], [-1.909, -4.012, -5.761], [-7.627, -5.356, -5.662], [-3.802, -5.397, -5.727], [-3.808, 0.008, -5.709], [0.01, 0.002, -5.706], [-7.62, -6.735, -3.81], [-3.81, -6.735, -3.81], [-3.81, -1.347, -3.81], [-7.62, -1.347, -3.81], [-5.715, -2.694, -3.81], [-1.905, -2.694, -3.81], [-5.715, -8.082, -3.81], [-9.525, -8.082, -3.81], [-5.715, -4.041, -1.905], [-1.905, -4.041, -1.905], [-5.715, -9.429, -1.905], [-9.525, -9.429, -1.905], [-3.81, 0.0, -1.905], [0.0, 0.0, -1.905], [-3.81, -5.388, -1.905], [-7.62, -5.388, -1.905], [-3.81, -1.347, 0.0], [-7.62, -1.347, 0.0], [-3.81, -6.735, 0.0], [-7.62, -6.735, 0.0], [-5.715, -8.082, 0.0], [-9.525, -8.082, 0.0], [-1.905, -2.694, 0.0], [-5.715, -2.694, 0.0], [-5.715, -9.429, 1.905], [-9.525, -9.429, 1.905], [-1.905, -4.041, 1.905], [-5.715, -4.041, 1.905], [-3.81, -5.388, 1.905], [-7.62, -5.388, 1.905], [0.0, 0.0, 1.905], [-3.81, 0.0, 1.905], [-3.81, -6.735, 3.81], [-7.62, -6.735, 3.81], [-7.62, -1.347, 3.81], [-3.81, -1.347, 3.81], [-1.905, -2.694, 3.81], [-5.715, -2.694, 3.81], [-9.525, -8.082, 3.81], [-5.715, -8.082, 3.81], [-1.906, -4.041, 5.727], [-5.719, -4.06, 5.707], [-9.529, -9.423, 5.711], [-5.707, -9.409, 5.722], [0.002, -0.002, 5.736], [-3.807, 0.03, 5.687], [-7.63, -5.402, 5.732], [-3.806, -5.391, 5.728], [-3.813, -1.351, 7.54], [-3.786, -6.765, 7.628], [-7.661, -6.729, 7.64], [-7.606, -1.368, 7.628], [-5.7, -2.694, 7.612], [-5.736, -8.049, 7.652], [-1.905, -2.678, 7.639], [-9.528, -8.177, 7.708], [-3.738, -5.345, 9.416], [-3.934, 0.116, 9.348], [-7.668, -5.322, 9.516], [-5.696, -9.495, 9.463], [-7.533, 0.01, 9.554], [-5.667, -4.128, 9.483], [-1.937, -3.948, 9.636], [-9.566, -9.345, 9.659], [-3.786, -1.323, 11.134], [-7.606, -1.783, 11.218], [-2.062, -2.55, 11.285], [-7.392, -6.702, 11.346], [-5.446, -3.067, 11.531], [-6.055, -8.577, 11.544], [-3.654, -6.466, 11.897], [-4.546, -0.568, 13.009], [-10.347, -8.125, 13.087], [-8.446, -2.708, 13.12], [-6.595, -5.898, 13.09], [-4.566, -4.872, 13.096], [-6.63, -1.552, 13.093], [-8.392, -7.014, 13.12], [-6.451, -10.265, 13.243], [-2.628, -3.753, 13.229], [-4.634, -9.26, 13.283], [-4.658, -7.063, 13.72], [-8.414, -9.21, 13.744], [-2.63, -5.916, 13.724], [-10.326, -10.228, 13.736], [-6.51, -3.8, 13.75], [-4.586, -2.75, 13.776], [-2.652, -1.667, 13.832], [-8.41, -4.827, 13.843], [-6.493, -8.163, 13.868], [-0.846, -0.518, 13.88], [-5.558, -1.1, 14.995], [-5.546, -5.42, 15.016], [-9.36, -7.581, 15.012], [-7.499, -2.176, 15.034], [-3.634, -0.049, 15.053], [-7.458, -6.492, 15.045], [-3.623, -4.362, 15.059], [-3.662, -8.643, 15.079], [-1.735, -3.28, 15.187], [-5.556, -9.729, 15.202], [-3.638, -6.496, 15.697], [-5.548, -3.268, 15.721], [-3.643, -2.212, 15.737], [-9.366, -9.728, 15.731], [-7.468, -8.678, 15.758], [-7.454, -0.019, 15.763], [-5.552, -7.585, 15.8], [-7.45, -4.338, 15.78], [-9.347, -5.419, 15.795], [-1.748, -1.112, 15.82], [-4.594, -0.582, 17.022], [-6.509, -1.653, 17.034], [-8.413, -2.732, 17.078], [-6.508, -5.97, 17.043], [-2.691, -3.829, 17.081], [-8.411, -7.042, 17.036], [-4.597, -4.896, 17.037], [-10.319, -8.119, 17.042], [-4.607, -9.19, 17.099], [-6.497, -10.272, 17.103], [-10.314, -10.274, 17.721], [-0.79, -0.578, 17.752], [-2.693, -1.661, 17.73], [-8.409, -4.888, 17.717], [-4.598, -2.738, 17.705], [-2.68, -5.973, 17.712], [-6.503, -3.815, 17.72], [-4.608, -7.042, 17.724], [-6.508, -8.118, 17.732], [-8.409, -9.198, 17.718], [-5.548, -1.113, 19.001], [-7.453, -2.198, 19.032], [-1.735, -3.273, 19.046], [-7.465, -6.515, 19.027], [-3.647, -4.36, 18.991], [-9.366, -7.593, 19.021], [-5.558, -5.437, 19.017], [-3.659, -8.658, 19.03], [-5.55, -9.743, 19.054], [-3.642, -0.045, 19.038], [-7.448, -0.047, 19.712], [-1.736, -1.124, 19.706], [-3.648, -2.204, 19.667], [-9.367, -5.435, 19.674], [-5.546, -3.279, 19.68], [-3.649, -6.506, 19.672], [-7.446, -4.351, 19.685], [-5.555, -7.584, 19.722], [-7.464, -8.667, 19.693], [-9.363, -9.743, 19.686], [-6.487, -1.649, 21.014], [-8.398, -2.736, 20.985], [-2.698, -3.826, 20.976], [-8.426, -7.053, 20.974], [-4.604, -4.917, 20.992], [-10.337, -8.123, 20.997], [-6.527, -5.984, 20.986], [-4.604, -9.2, 21.017], [-6.501, -10.264, 21.025], [-4.588, -0.581, 20.982], [-0.767, -0.597, 21.676], [-2.687, -1.657, 21.625], [-4.595, -2.746, 21.643], [-2.712, -5.968, 21.652], [-6.507, -3.855, 21.687], [-4.633, -7.067, 21.686], [-8.422, -4.887, 21.606], [-6.531, -8.135, 21.696], [-8.406, -9.188, 21.662], [-10.3, -10.261, 21.719]]}}], "notes_on_the_results": {"notes": ["in cells 1, 2, 3 and 4 the two interfaces together are rich in the semiconductor's anions, as the search could choose among a face's endings and add atoms; a real contact with fewer to draw on could have another barrier", "in 2 of its 4 cells the two crystals have mixed, so the interface isn't abrupt: the barrier there is that of the mixed layer found, and not of the contact's own crystal and face, and the interface energy includes the heat of that reaction, as far as this thin cell and short search let it go", "the search could add or remove atoms at the chemical potentials given, as if from a reservoir, and the interface energy includes what that gained; had the two crystals been their only source, with pure elements left over, the same cells would give 2.07 J/m², or less if those elements reacted in turn", "the calculated gap is 0.2 to 0.4 eV narrower than the measured one"]}, "run_times": ["structure search with the learned potential PET-MAD, 8 runs (135 to 339 atoms): 837 to 2,646 s each on 16 vCPUs (AMD EPYC).", "r²SCAN relaxation in our DFT code, 4 runs (238 to 339 atoms): 179 to 369 s each on 16 vCPUs (AMD EPYC).", "r²SCAN single point in our DFT code (238 atoms): 2,134 s on 16 vCPUs (AMD EPYC).", "r²SCAN single point in our DFT code, 2 runs (239 to 260 atoms): 110 to 211 s each on 16 vCPUs (AMD EPYC).", "r²SCAN single point in our DFT code (339 atoms): 141 s on 60 vCPUs (Intel Xeon)."]}